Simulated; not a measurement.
{"material": "Hg in Ta at 450 K", "family": "solutes at the grain boundaries of liners, plugs and other chip metals", "design": {"metal": "Ta", "solute": "Hg", "kelvin": 450}, "subject": "A solute's segregation to high-angle grain boundaries of a metal", "method": "The DFT code: r²SCAN with PAW at 420 eV and Gaussian smearing of 0.2 eV, extrapolated to none, with spin where the host is Co, and a starting spin on solutes that may keep one. One solute lies in a crystal of 96 to 128 atoms, or at one of three high-angle boundaries in a periodic bicrystal of 80 to 112. The learned potential PET-OMat (or PET-MAD, for Ti, and for O and F in Co, Mo and W) picks up to four sites at each, and DFT relaxes them. The boundaries' widths, the harmonic vibrations and the thermal expansion come from such a potential. White and Coghlan's isotherm combines the sites. Each energy is corrected, from DFT's stress, for the strain that the cell would release if the grain could swell or the boundary widen. The boundary's stiffness is the potential's.", "check_against_measurements": {"summary": "No usable free energy of one solute was found measured in any of these metals, so the checks are on others. On fourteen pairs in Cu, Ni, Al, Pt and Nb, the change between two solutes was 0.28 eV off, against 0.46 for predicting no change, and on ten in Fe it was 0.55 against 0.35, mostly since P and S were 1.1 and 0.7 eV too strong, with nearly every large change in the right direction. The measured values were about 0.6 of ours, so the error grows with the strength. Four pairs in hcp metals were checked, which is too few for a verdict. Ca and Y in Mg (−0.37 and −0.25 eV) were near the −0.32 and −0.27 that we derived from single boundaries' profiles (Mouhib 2024, whose own value from the peak is about −0.16, and Robson 2016). Co and Cr in Zr were too strong by 1.2 and 0.5 eV, against tracer diffusion's −0.07 and 0 (Corvalán Moya 2007), and the cause is unchecked. In an as-grown Ru film, which needn't be at equilibrium, one impurity that segregates in our calculation wasn't enriched at the boundaries (Wang and co-workers). Nothing checks the deepest site or the added volume, and the clean boundaries' energies, which the reports print, failed a check against hot metals, by threefold in W and Mo.", "properties": {"free energy of segregation to the boundaries": {"bar": "unchecked", "least_change_taken_as_resolved": "0.7 eV"}}, "failed": {"a clean boundary's energy": "an error in a change of 0.60 in the logarithm, against a bar of 0.30 and 0.50 for predicting no change"}}, "limits": "Three ordered boundaries stand for a polycrystal's. The sites fill independently, so solutes neither attract nor repel one another, beyond their own images 5 to 10 Å away. Whether the solute would dissolve or precipitate isn't tested. A site is set aside if the boundary rebuilds around it and stays so without the solute. In the small cell one grain can slide about 1 Å towards a solute. Such sites are kept, and their number is rough. A solute with no preference comes out near −0.05 eV, since the sites that are counted can make several monolayers. The boundaries in Ti, hcp Co and Au include twins or other boundaries of low energy, since some that are more general rebuild in the potential. r²SCAN in the DFT code gives hcp Co a fault of −75 mJ/m², against a measured 27 (Korner 1983), and magnetises Pd, which is held nonmagnetic here. The causes are unchecked. A solute with spin starts from one state in each cell, and no lower one is sought. In test cells of non-magnetic metals, of which only Cu's had a grain boundary, other starts lowered none by more than 0.13 eV, except Co in Au (0.7 eV). At the twist boundaries of Ti and hcp Co, the k-mesh lacks some of the cell's symmetry along its long axis, which the DFT code may warn of. The effect wasn't measured.", "values": [{"property": "volume that one dissolved atom adds", "value": 1.089, "unit": "Å³"}, {"property": "free energy of segregation to the boundaries", "value": -0.387, "unit": "eV"}, {"property": "segregation energy at the deepest site that was calculated", "value": -0.313, "unit": "eV"}], "free_energy_of_segregation_eV_by_kelvin": {"400": -0.369, "500": -0.405, "600": -0.443, "700": -0.483, "800": -0.524, "900": -0.567}, "report": "Ta is bcc here, with a = 3.305 Å and a bulk modulus of 202 GPa.\nIn the grain, Hg (in place of one Ta, 14 neighbours at 2.94–3.32 Å and the next at 4.67) changes the volume by +1.09 Å³, or +6% of one Ta atom's. The learned potential PET-OMat relaxed that cell, and r²SCAN relaxed it further.\nThe energy to move one Hg from the grain to each site, without vibrations, so that a negative one attracts it. The learned potential PET-OMat picked and first relaxed these sites, and r²SCAN in the DFT code relaxed them further wherever its forces asked for that. A site's number names a place in that clean boundary, and is the same for every solute in this metal. Its count can take in other sites that are nearly alike.\n  Σ11(332) tilt, clean 1.24 J/m² at 0 K:\n    -0.22 eV, counted as 7.8 sites/nm² (in place of one Ta, with the grains slid, 12 neighbours at 2.73–3.21 Å and the next at 4.41)\n    +0.14 eV, counted as 15.6 sites/nm² (in place of one Ta, with the grains slid, 14 neighbours at 2.91–3.46 Å and the next at 4.16)\n  Σ5(310) tilt, clean 1.55 J/m² at 0 K:\n    -0.16 eV, counted as 11.6 sites/nm² (in place of one Ta, 0.1 Å from site 2, 13 neighbours at 2.76–3.68 Å and the next at 4.50)\n    -0.08 eV, counted as 11.6 sites/nm² (in place of one Ta, 0.2 Å from site 1, with like sites only 2.94 Å apart, 12 neighbours at 2.74–3.53 Å and the next at 3.83)\n    +0.01 eV, counted as 11.6 sites/nm² (in place of one Ta, 0.1 Å from site 3, 13 neighbours at 2.86–3.42 Å and the next at 3.92)\n  Σ5(210) tilt, clean 1.50 J/m² at 0 K:\n    -0.31 eV, counted as 4.1 sites/nm² (in place of one Ta, 0.0 Å from site 2, 12 neighbours at 2.79–3.24 Å and the next at 4.43)\n    -0.28 eV, counted as 4.1 sites/nm² (in place of one Ta, 0.1 Å from site 3, with like sites only 2.63 Å apart, 12 neighbours at 2.71–3.26 Å and the next at 4.30)\n    -0.24 eV, counted as 4.1 sites/nm² (in place of one Ta, 0.1 Å from site 3, with like sites only 2.63 Å apart, 12 neighbours at 2.71–3.24 Å and the next at 4.30)\n    Sites set aside, since the metal stayed rebuilt in the potential once the solute was gone: 1.\nTo the three boundaries together, at 450 K and a quarter of a monolayer, the free energy of segregation is -0.39 eV. It would be -0.22 without the vibrations and thermal expansion, which are the learned potential's, on the structures that it relaxed.", "cells": [{"cell": "clean grain", "k_mesh": [4, 4, 4], "energy_eV": -1272872.4726593425, "stress_GPa": [[-0.051, 0.0, -0.0], [0.0, -0.051, 0.0], [-0.0, 0.0, -0.051]], "total_site_moment_bohr_magnetons": 0.0, "start_made_by": "the ideal lattice", "start_angstrom": {"symbols": ["Ta", "Ta", "Ta", "Ta", "Ta", "Ta", "Ta", "Ta", "Ta", "Ta", "Ta", "Ta", "Ta", "Ta", "Ta", "Ta", "Ta", "Ta", "Ta", "Ta", "Ta", "Ta", "Ta", "Ta", "Ta", "Ta", "Ta", "Ta", "Ta", "Ta", "Ta", "Ta", "Ta", "Ta", "Ta", "Ta", "Ta", "Ta", "Ta", "Ta", "Ta", "Ta", "Ta", "Ta", "Ta", "Ta", "Ta", "Ta", "Ta", "Ta", "Ta", "Ta", "Ta", "Ta", "Ta", "Ta", "Ta", "Ta", "Ta", "Ta", "Ta", "Ta", "Ta", "Ta", "Ta", "Ta", "Ta", "Ta", "Ta", "Ta", "Ta", "Ta", "Ta", "Ta", "Ta", "Ta", "Ta", "Ta", "Ta", "Ta", "Ta", "Ta", "Ta", "Ta", "Ta", "Ta", "Ta", "Ta", "Ta", "Ta", "Ta", "Ta", "Ta", "Ta", "Ta", "Ta", "Ta", "Ta", "Ta", "Ta", "Ta", "Ta", "Ta", "Ta", "Ta", "Ta", "Ta", "Ta", "Ta", "Ta", "Ta", "Ta", "Ta", "Ta", "Ta", "Ta", "Ta", "Ta", "Ta", "Ta", "Ta", "Ta", "Ta", "Ta", "Ta", "Ta", "Ta", "Ta"], "cell": [[13.2208, 0.0, 0.0], [0.0, 13.2208, 0.0], [0.0, 0.0, 13.2208]], "positions": [[0.0, 0.0, 0.0], [1.6526, 1.6526, 1.6526], [0.0, 0.0, 3.3052], [1.6526, 1.6526, 4.9578], [0.0, 0.0, 6.6104], [1.6526, 1.6526, 8.263], [0.0, 0.0, 9.9156], [1.6526, 1.6526, 11.5682], [0.0, 3.3052, 0.0], [1.6526, 4.9578, 1.6526], [0.0, 3.3052, 3.3052], [1.6526, 4.9578, 4.9578], [0.0, 3.3052, 6.6104], [1.6526, 4.9578, 8.263], [0.0, 3.3052, 9.9156], [1.6526, 4.9578, 11.5682], [0.0, 6.6104, 0.0], [1.6526, 8.263, 1.6526], [0.0, 6.6104, 3.3052], [1.6526, 8.263, 4.9578], [0.0, 6.6104, 6.6104], [1.6526, 8.263, 8.263], [0.0, 6.6104, 9.9156], [1.6526, 8.263, 11.5682], [0.0, 9.9156, 0.0], [1.6526, 11.5682, 1.6526], [0.0, 9.9156, 3.3052], [1.6526, 11.5682, 4.9578], [0.0, 9.9156, 6.6104], [1.6526, 11.5682, 8.263], [0.0, 9.9156, 9.9156], [1.6526, 11.5682, 11.5682], [3.3052, 0.0, 0.0], [4.9578, 1.6526, 1.6526], [3.3052, 0.0, 3.3052], [4.9578, 1.6526, 4.9578], [3.3052, 0.0, 6.6104], [4.9578, 1.6526, 8.263], [3.3052, 0.0, 9.9156], [4.9578, 1.6526, 11.5682], [3.3052, 3.3052, 0.0], [4.9578, 4.9578, 1.6526], [3.3052, 3.3052, 3.3052], [4.9578, 4.9578, 4.9578], [3.3052, 3.3052, 6.6104], [4.9578, 4.9578, 8.263], [3.3052, 3.3052, 9.9156], [4.9578, 4.9578, 11.5682], [3.3052, 6.6104, 0.0], [4.9578, 8.263, 1.6526], [3.3052, 6.6104, 3.3052], [4.9578, 8.263, 4.9578], [3.3052, 6.6104, 6.6104], [4.9578, 8.263, 8.263], [3.3052, 6.6104, 9.9156], [4.9578, 8.263, 11.5682], [3.3052, 9.9156, 0.0], [4.9578, 11.5682, 1.6526], [3.3052, 9.9156, 3.3052], [4.9578, 11.5682, 4.9578], [3.3052, 9.9156, 6.6104], [4.9578, 11.5682, 8.263], [3.3052, 9.9156, 9.9156], [4.9578, 11.5682, 11.5682], [6.6104, 0.0, 0.0], [8.263, 1.6526, 1.6526], [6.6104, 0.0, 3.3052], [8.263, 1.6526, 4.9578], [6.6104, 0.0, 6.6104], [8.263, 1.6526, 8.263], [6.6104, 0.0, 9.9156], [8.263, 1.6526, 11.5682], [6.6104, 3.3052, 0.0], [8.263, 4.9578, 1.6526], [6.6104, 3.3052, 3.3052], [8.263, 4.9578, 4.9578], [6.6104, 3.3052, 6.6104], [8.263, 4.9578, 8.263], [6.6104, 3.3052, 9.9156], [8.263, 4.9578, 11.5682], [6.6104, 6.6104, 0.0], [8.263, 8.263, 1.6526], [6.6104, 6.6104, 3.3052], [8.263, 8.263, 4.9578], [6.6104, 6.6104, 6.6104], [8.263, 8.263, 8.263], [6.6104, 6.6104, 9.9156], [8.263, 8.263, 11.5682], [6.6104, 9.9156, 0.0], [8.263, 11.5682, 1.6526], [6.6104, 9.9156, 3.3052], [8.263, 11.5682, 4.9578], [6.6104, 9.9156, 6.6104], [8.263, 11.5682, 8.263], [6.6104, 9.9156, 9.9156], [8.263, 11.5682, 11.5682], [9.9156, 0.0, 0.0], [11.5682, 1.6526, 1.6526], [9.9156, 0.0, 3.3052], [11.5682, 1.6526, 4.9578], [9.9156, 0.0, 6.6104], [11.5682, 1.6526, 8.263], [9.9156, 0.0, 9.9156], [11.5682, 1.6526, 11.5682], [9.9156, 3.3052, 0.0], [11.5682, 4.9578, 1.6526], [9.9156, 3.3052, 3.3052], [11.5682, 4.9578, 4.9578], [9.9156, 3.3052, 6.6104], [11.5682, 4.9578, 8.263], [9.9156, 3.3052, 9.9156], [11.5682, 4.9578, 11.5682], [9.9156, 6.6104, 0.0], [11.5682, 8.263, 1.6526], [9.9156, 6.6104, 3.3052], [11.5682, 8.263, 4.9578], [9.9156, 6.6104, 6.6104], [11.5682, 8.263, 8.263], [9.9156, 6.6104, 9.9156], [11.5682, 8.263, 11.5682], [9.9156, 9.9156, 0.0], [11.5682, 11.5682, 1.6526], [9.9156, 9.9156, 3.3052], [11.5682, 11.5682, 4.9578], [9.9156, 9.9156, 6.6104], [11.5682, 11.5682, 8.263], [9.9156, 9.9156, 9.9156], [11.5682, 11.5682, 11.5682]]}, "relaxed_by_dft_angstrom": {"symbols": ["Ta", "Ta", "Ta", "Ta", "Ta", "Ta", "Ta", "Ta", "Ta", "Ta", "Ta", "Ta", "Ta", "Ta", "Ta", "Ta", "Ta", "Ta", "Ta", "Ta", "Ta", "Ta", "Ta", "Ta", "Ta", "Ta", "Ta", "Ta", "Ta", "Ta", "Ta", "Ta", "Ta", "Ta", "Ta", "Ta", "Ta", "Ta", "Ta", "Ta", "Ta", "Ta", "Ta", "Ta", "Ta", "Ta", "Ta", "Ta", "Ta", "Ta", "Ta", "Ta", "Ta", "Ta", "Ta", "Ta", "Ta", "Ta", "Ta", "Ta", "Ta", "Ta", "Ta", "Ta", "Ta", "Ta", "Ta", "Ta", "Ta", "Ta", "Ta", "Ta", "Ta", "Ta", "Ta", "Ta", "Ta", "Ta", "Ta", "Ta", "Ta", "Ta", "Ta", "Ta", "Ta", "Ta", "Ta", "Ta", "Ta", "Ta", "Ta", "Ta", "Ta", "Ta", "Ta", "Ta", "Ta", "Ta", "Ta", "Ta", "Ta", "Ta", "Ta", "Ta", "Ta", "Ta", "Ta", "Ta", "Ta", "Ta", "Ta", "Ta", "Ta", "Ta", "Ta", "Ta", "Ta", "Ta", "Ta", "Ta", "Ta", "Ta", "Ta", "Ta", "Ta", "Ta", "Ta", "Ta"], "cell": [[13.2208, 0.0, 0.0], [0.0, 13.2208, 0.0], [0.0, 0.0, 13.2208]], "positions": [[-0.0, -0.0, -0.0], [1.6526, 1.6526, 1.6526], [-0.0, -0.0, 3.3052], [1.6526, 1.6526, 4.9578], [-0.0, -0.0, 6.6104], [1.6526, 1.6526, 8.263], [-0.0, -0.0, 9.9156], [1.6526, 1.6526, 11.5682], [-0.0, 3.3052, -0.0], [1.6526, 4.9578, 1.6526], [-0.0, 3.3052, 3.3052], [1.6526, 4.9578, 4.9578], [-0.0, 3.3052, 6.6104], [1.6526, 4.9578, 8.263], [-0.0, 3.3052, 9.9156], [1.6526, 4.9578, 11.5682], [-0.0, 6.6104, -0.0], [1.6526, 8.263, 1.6526], [-0.0, 6.6104, 3.3052], [1.6526, 8.263, 4.9578], [-0.0, 6.6104, 6.6104], [1.6526, 8.263, 8.263], [-0.0, 6.6104, 9.9156], [1.6526, 8.263, 11.5682], [-0.0, 9.9156, -0.0], [1.6526, 11.5682, 1.6526], [-0.0, 9.9156, 3.3052], [1.6526, 11.5682, 4.9578], [-0.0, 9.9156, 6.6104], [1.6526, 11.5682, 8.263], [-0.0, 9.9156, 9.9156], [1.6526, 11.5682, 11.5682], [3.3052, -0.0, -0.0], [4.9578, 1.6526, 1.6526], [3.3052, -0.0, 3.3052], [4.9578, 1.6526, 4.9578], [3.3052, -0.0, 6.6104], [4.9578, 1.6526, 8.263], [3.3052, -0.0, 9.9156], [4.9578, 1.6526, 11.5682], [3.3052, 3.3052, -0.0], [4.9578, 4.9578, 1.6526], [3.3052, 3.3052, 3.3052], [4.9578, 4.9578, 4.9578], [3.3052, 3.3052, 6.6104], [4.9578, 4.9578, 8.263], [3.3052, 3.3052, 9.9156], [4.9578, 4.9578, 11.5682], [3.3052, 6.6104, -0.0], [4.9578, 8.263, 1.6526], [3.3052, 6.6104, 3.3052], [4.9578, 8.263, 4.9578], [3.3052, 6.6104, 6.6104], [4.9578, 8.263, 8.263], [3.3052, 6.6104, 9.9156], [4.9578, 8.263, 11.5682], [3.3052, 9.9156, -0.0], [4.9578, 11.5682, 1.6526], [3.3052, 9.9156, 3.3052], [4.9578, 11.5682, 4.9578], [3.3052, 9.9156, 6.6104], [4.9578, 11.5682, 8.263], [3.3052, 9.9156, 9.9156], [4.9578, 11.5682, 11.5682], [6.6104, -0.0, -0.0], [8.263, 1.6526, 1.6526], [6.6104, -0.0, 3.3052], [8.263, 1.6526, 4.9578], [6.6104, -0.0, 6.6104], [8.263, 1.6526, 8.263], [6.6104, -0.0, 9.9156], [8.263, 1.6526, 11.5682], [6.6104, 3.3052, -0.0], [8.263, 4.9578, 1.6526], [6.6104, 3.3052, 3.3052], [8.263, 4.9578, 4.9578], [6.6104, 3.3052, 6.6104], [8.263, 4.9578, 8.263], [6.6104, 3.3052, 9.9156], [8.263, 4.9578, 11.5682], [6.6104, 6.6104, -0.0], [8.263, 8.263, 1.6526], [6.6104, 6.6104, 3.3052], [8.263, 8.263, 4.9578], [6.6104, 6.6104, 6.6104], [8.263, 8.263, 8.263], [6.6104, 6.6104, 9.9156], [8.263, 8.263, 11.5682], [6.6104, 9.9156, -0.0], [8.263, 11.5682, 1.6526], [6.6104, 9.9156, 3.3052], [8.263, 11.5682, 4.9578], [6.6104, 9.9156, 6.6104], [8.263, 11.5682, 8.263], [6.6104, 9.9156, 9.9156], [8.263, 11.5682, 11.5682], [9.9156, -0.0, -0.0], [11.5682, 1.6526, 1.6526], [9.9156, -0.0, 3.3052], [11.5682, 1.6526, 4.9578], [9.9156, -0.0, 6.6104], [11.5682, 1.6526, 8.263], [9.9156, -0.0, 9.9156], [11.5682, 1.6526, 11.5682], [9.9156, 3.3052, -0.0], [11.5682, 4.9578, 1.6526], [9.9156, 3.3052, 3.3052], [11.5682, 4.9578, 4.9578], [9.9156, 3.3052, 6.6104], [11.5682, 4.9578, 8.263], [9.9156, 3.3052, 9.9156], [11.5682, 4.9578, 11.5682], [9.9156, 6.6104, -0.0], [11.5682, 8.263, 1.6526], [9.9156, 6.6104, 3.3052], [11.5682, 8.263, 4.9578], [9.9156, 6.6104, 6.6104], [11.5682, 8.263, 8.263], [9.9156, 6.6104, 9.9156], [11.5682, 8.263, 11.5682], [9.9156, 9.9156, -0.0], [11.5682, 11.5682, 1.6526], [9.9156, 9.9156, 3.3052], [11.5682, 11.5682, 4.9578], [9.9156, 9.9156, 6.6104], [11.5682, 11.5682, 8.263], [9.9156, 9.9156, 9.9156], [11.5682, 11.5682, 11.5682]]}}, {"cell": "grain with one Hg", "site": "in place of one Ta, 14 neighbours at 2.94–3.32 Å and the next at 4.67", "energy_from_the_grain_eV": 0.0, "k_mesh": [4, 4, 4], "energy_eV": -1276755.5280280607, "stress_GPa": [[-0.1463, -0.0, -0.0], [-0.0, -0.1463, -0.0], [-0.0, -0.0, -0.1463]], "total_site_moment_bohr_magnetons": 0.0, "start_made_by": "relaxation in the learned potential PET-OMat", "start_angstrom": {"symbols": ["Hg", "Ta", "Ta", "Ta", "Ta", "Ta", "Ta", "Ta", "Ta", "Ta", "Ta", "Ta", "Ta", "Ta", "Ta", "Ta", "Ta", "Ta", "Ta", "Ta", "Ta", "Ta", "Ta", "Ta", "Ta", "Ta", "Ta", "Ta", "Ta", "Ta", "Ta", "Ta", "Ta", "Ta", "Ta", "Ta", "Ta", "Ta", "Ta", "Ta", "Ta", "Ta", "Ta", "Ta", "Ta", "Ta", "Ta", "Ta", "Ta", "Ta", "Ta", "Ta", "Ta", "Ta", "Ta", "Ta", "Ta", "Ta", "Ta", "Ta", "Ta", "Ta", "Ta", "Ta", "Ta", "Ta", "Ta", "Ta", "Ta", "Ta", "Ta", "Ta", "Ta", "Ta", "Ta", "Ta", "Ta", "Ta", "Ta", "Ta", "Ta", "Ta", "Ta", "Ta", "Ta", "Ta", "Ta", "Ta", "Ta", "Ta", "Ta", "Ta", "Ta", "Ta", "Ta", "Ta", "Ta", "Ta", "Ta", "Ta", "Ta", "Ta", "Ta", "Ta", "Ta", "Ta", "Ta", "Ta", "Ta", "Ta", "Ta", "Ta", "Ta", "Ta", "Ta", "Ta", "Ta", "Ta", "Ta", "Ta", "Ta", "Ta", "Ta", "Ta", "Ta", "Ta", "Ta", "Ta"], "cell": [[13.2208, 0.0, 0.0], [0.0, 13.2208, 0.0], [0.0, 0.0, 13.2208]], "positions": [[0.000457, 0.001355, 0.004553], [1.694891, 1.695789, 1.698987], [0.000457, 0.001355, 3.328929], [1.64929, 1.650188, 4.947264], [0.000457, 0.001355, 6.614953], [1.64929, 1.650188, 8.282641], [0.000457, 0.001355, 9.900976], [1.694891, 1.695789, 11.530919], [0.000457, 3.325732, 0.004553], [1.64929, 4.944067, 1.653385], [0.000457, 3.30725, 3.310447], [1.651819, 4.964576, 4.967773], [0.000457, 3.302226, 6.614953], [1.651819, 4.964576, 8.262132], [0.000457, 3.30725, 9.919459], [1.64929, 4.944067, 11.57652], [0.000457, 6.611755, 0.004553], [1.64929, 8.279444, 1.653385], [0.000457, 6.611755, 3.305423], [1.651819, 8.258935, 4.967773], [0.000457, 6.611755, 6.614953], [1.651819, 8.258935, 8.262132], [0.000457, 6.611755, 9.924483], [1.64929, 8.279444, 11.57652], [0.000457, 9.897779, 0.004553], [1.694891, 11.527721, 1.698987], [0.000457, 9.916261, 3.310447], [1.64929, 11.573323, 4.947264], [0.000457, 9.921285, 6.614953], [1.64929, 11.573323, 8.282641], [0.000457, 9.916261, 9.919459], [1.694891, 11.527721, 11.530919], [3.324834, 0.001355, 0.004553], [4.943169, 1.650188, 1.653385], [3.306352, 0.001355, 3.310447], [4.963678, 1.652717, 4.967773], [3.301328, 0.001355, 6.614953], [4.963678, 1.652717, 8.262132], [3.306352, 0.001355, 9.919459], [4.943169, 1.650188, 11.57652], [3.306352, 3.30725, 0.004553], [4.963678, 4.964576, 1.655914], [3.31958, 3.320478, 3.323675], [4.959284, 4.960182, 4.96338], [3.299708, 3.300606, 6.614953], [4.959284, 4.960182, 8.266526], [3.31958, 3.320478, 9.90623], [4.963678, 4.964576, 11.573991], [3.301328, 6.611755, 0.004553], [4.963678, 8.258935, 1.655914], [3.299708, 6.611755, 3.303804], [4.959284, 8.263329, 4.96338], [3.307355, 6.611755, 6.614953], [4.959284, 8.263329, 8.266526], [3.299708, 6.611755, 9.926102], [4.963678, 8.258935, 11.573991], [3.306352, 9.916261, 0.004553], [4.943169, 11.573323, 1.653385], [3.31958, 9.903033, 3.323675], [4.963678, 11.570794, 4.967773], [3.299708, 9.922904, 6.614953], [4.963678, 11.570794, 8.262132], [3.31958, 9.903033, 9.90623], [4.943169, 11.573323, 11.57652], [6.610857, 0.001355, 0.004553], [8.278546, 1.650188, 1.653385], [6.610857, 0.001355, 3.305423], [8.258037, 1.652717, 4.967773], [6.610857, 0.001355, 6.614953], [8.258037, 1.652717, 8.262132], [6.610857, 0.001355, 9.924483], [8.278546, 1.650188, 11.57652], [6.610857, 3.302226, 0.004553], [8.258037, 4.964576, 1.655914], [6.610857, 3.300606, 3.303804], [8.262431, 4.960182, 4.96338], [6.610857, 3.308253, 6.614953], [8.262431, 4.960182, 8.266526], [6.610857, 3.300606, 9.926102], [8.258037, 4.964576, 11.573991], [6.610857, 6.611755, 0.004553], [8.258037, 8.258935, 1.655914], [6.610857, 6.611755, 3.311451], [8.262431, 8.263329, 4.96338], [6.610857, 6.611755, 6.614953], [8.262431, 8.263329, 8.266526], [6.610857, 6.611755, 9.918455], [8.258037, 8.258935, 11.573991], [6.610857, 9.921285, 0.004553], [8.278546, 11.573323, 1.653385], [6.610857, 9.922904, 3.303804], [8.258037, 11.570794, 4.967773], [6.610857, 9.915257, 6.614953], [8.258037, 11.570794, 8.262132], [6.610857, 9.922904, 9.926102], [8.278546, 11.573323, 11.57652], [9.896881, 0.001355, 0.004553], [11.526823, 1.695789, 1.698987], [9.915363, 0.001355, 3.310447], [11.572425, 1.650188, 4.947264], [9.920387, 0.001355, 6.614953], [11.572425, 1.650188, 8.282641], [9.915363, 0.001355, 9.919459], [11.526823, 1.695789, 11.530919], [9.915363, 3.30725, 0.004553], [11.572425, 4.944067, 1.653385], [9.902135, 3.320478, 3.323675], [11.569896, 4.964576, 4.967773], [9.922006, 3.300606, 6.614953], [11.569896, 4.964576, 8.262132], [9.902135, 3.320478, 9.90623], [11.572425, 4.944067, 11.57652], [9.920387, 6.611755, 0.004553], [11.572425, 8.279444, 1.653385], [9.922006, 6.611755, 3.303804], [11.569896, 8.258935, 4.967773], [9.914359, 6.611755, 6.614953], [11.569896, 8.258935, 8.262132], [9.922006, 6.611755, 9.926102], [11.572425, 8.279444, 11.57652], [9.915363, 9.916261, 0.004553], [11.526823, 11.527721, 1.698987], [9.902135, 9.903033, 3.323675], [11.572425, 11.573323, 4.947264], [9.922006, 9.922904, 6.614953], [11.572425, 11.573323, 8.282641], [9.902135, 9.903033, 9.90623], [11.526823, 11.527721, 11.530919]]}, "relaxed_by_dft_angstrom": {"symbols": ["Hg", "Ta", "Ta", "Ta", "Ta", "Ta", "Ta", "Ta", "Ta", "Ta", "Ta", "Ta", "Ta", "Ta", "Ta", "Ta", "Ta", "Ta", "Ta", "Ta", "Ta", "Ta", "Ta", "Ta", "Ta", "Ta", "Ta", "Ta", "Ta", "Ta", "Ta", "Ta", "Ta", "Ta", "Ta", "Ta", "Ta", "Ta", "Ta", "Ta", "Ta", "Ta", "Ta", "Ta", "Ta", "Ta", "Ta", "Ta", "Ta", "Ta", "Ta", "Ta", "Ta", "Ta", "Ta", "Ta", "Ta", "Ta", "Ta", "Ta", "Ta", "Ta", "Ta", "Ta", "Ta", "Ta", "Ta", "Ta", "Ta", "Ta", "Ta", "Ta", "Ta", "Ta", "Ta", "Ta", "Ta", "Ta", "Ta", "Ta", "Ta", "Ta", "Ta", "Ta", "Ta", "Ta", "Ta", "Ta", "Ta", "Ta", "Ta", "Ta", "Ta", "Ta", "Ta", "Ta", "Ta", "Ta", "Ta", "Ta", "Ta", "Ta", "Ta", "Ta", "Ta", "Ta", "Ta", "Ta", "Ta", "Ta", "Ta", "Ta", "Ta", "Ta", "Ta", "Ta", "Ta", "Ta", "Ta", "Ta", "Ta", "Ta", "Ta", "Ta", "Ta", "Ta", "Ta", "Ta"], "cell": [[13.2208, 0.0, 0.0], [0.0, 13.2208, 0.0], [0.0, 0.0, 13.2208]], "positions": [[0.000457, 0.001355, 0.004553], [1.698201, 1.699099, 1.702297], [0.000457, 0.001355, 3.327033], [1.648533, 1.649431, 4.954511], [0.000457, 0.001355, 6.614953], [1.648533, 1.649431, 8.275394], [0.000457, 0.001355, 9.902873], [1.698201, 1.699099, 11.527609], [0.000457, 3.323835, 0.004553], [1.648533, 4.951314, 1.652628], [0.000457, 3.302519, 3.305717], [1.651216, 4.9612, 4.964397], [0.000457, 3.306764, 6.614953], [1.651216, 4.9612, 8.265508], [0.000457, 3.302519, 9.924189], [1.648533, 4.951314, 11.577277], [0.000457, 6.611755, 0.004553], [1.648533, 8.272197, 1.652628], [0.000457, 6.611755, 3.309962], [1.651216, 8.262311, 4.964397], [0.000457, 6.611755, 6.614953], [1.651216, 8.262311, 8.265508], [0.000457, 6.611755, 9.919944], [1.648533, 8.272197, 11.577277], [0.000457, 9.899675, 0.004553], [1.698201, 11.524411, 1.702297], [0.000457, 9.920991, 3.305717], [1.648533, 11.57408, 4.954511], [0.000457, 9.916746, 6.614953], [1.648533, 11.57408, 8.275394], [0.000457, 9.920991, 9.924189], [1.698201, 11.524411, 11.527609], [3.322937, 0.001355, 0.004553], [4.950416, 1.649431, 1.652628], [3.301621, 0.001355, 3.305717], [4.960302, 1.652114, 4.964397], [3.305866, 0.001355, 6.614953], [4.960302, 1.652114, 8.265508], [3.301621, 0.001355, 9.924189], [4.950416, 1.649431, 11.577277], [3.301621, 3.302519, 0.004553], [4.960302, 4.9612, 1.655312], [3.318386, 3.319284, 3.322481], [4.959835, 4.960733, 4.96393], [3.298363, 3.299261, 6.614953], [4.959835, 4.960733, 8.265975], [3.318386, 3.319284, 9.907424], [4.960302, 4.9612, 11.574594], [3.305866, 6.611755, 0.004553], [4.960302, 8.262311, 1.655312], [3.298363, 6.611755, 3.302458], [4.959835, 8.262778, 4.96393], [3.308956, 6.611755, 6.614953], [4.959835, 8.262778, 8.265975], [3.298363, 6.611755, 9.927447], [4.960302, 8.262311, 11.574594], [3.301621, 9.920991, 0.004553], [4.950416, 11.57408, 1.652628], [3.318386, 9.904227, 3.322481], [4.960302, 11.571396, 4.964397], [3.298363, 9.92425, 6.614953], [4.960302, 11.571396, 8.265508], [3.318386, 9.904227, 9.907424], [4.950416, 11.57408, 11.577277], [6.610857, 0.001355, 0.004553], [8.271299, 1.649431, 1.652628], [6.610857, 0.001355, 3.309962], [8.261413, 1.652114, 4.964397], [6.610857, 0.001355, 6.614953], [8.261413, 1.652114, 8.265508], [6.610857, 0.001355, 9.919944], [8.271299, 1.649431, 11.577277], [6.610857, 3.306764, 0.004553], [8.261413, 4.9612, 1.655312], [6.610857, 3.299261, 3.302458], [8.26188, 4.960733, 4.96393], [6.610857, 3.309854, 6.614953], [8.26188, 4.960733, 8.265975], [6.610857, 3.299261, 9.927447], [8.261413, 4.9612, 11.574594], [6.610857, 6.611755, 0.004553], [8.261413, 8.262311, 1.655312], [6.610857, 6.611755, 3.313052], [8.26188, 8.262778, 4.96393], [6.610857, 6.611755, 6.614953], [8.26188, 8.262778, 8.265975], [6.610857, 6.611755, 9.916854], [8.261413, 8.262311, 11.574594], [6.610857, 9.916746, 0.004553], [8.271299, 11.57408, 1.652628], [6.610857, 9.92425, 3.302458], [8.261413, 11.571396, 4.964397], [6.610857, 9.913657, 6.614953], [8.261413, 11.571396, 8.265508], [6.610857, 9.92425, 9.927447], [8.271299, 11.57408, 11.577277], [9.898777, 0.001355, 0.004553], [11.523513, 1.699099, 1.702297], [9.920093, 0.001355, 3.305717], [11.573182, 1.649431, 4.954511], [9.915848, 0.001355, 6.614953], [11.573182, 1.649431, 8.275394], [9.920093, 0.001355, 9.924189], [11.523513, 1.699099, 11.527609], [9.920093, 3.302519, 0.004553], [11.573182, 4.951314, 1.652628], [9.903329, 3.319284, 3.322481], [11.570498, 4.9612, 4.964397], [9.923352, 3.299261, 6.614953], [11.570498, 4.9612, 8.265508], [9.903329, 3.319284, 9.907424], [11.573182, 4.951314, 11.577277], [9.915848, 6.611755, 0.004553], [11.573182, 8.272197, 1.652628], [9.923352, 6.611755, 3.302458], [11.570498, 8.262311, 4.964397], [9.912759, 6.611755, 6.614953], [11.570498, 8.262311, 8.265508], [9.923352, 6.611755, 9.927447], [11.573182, 8.272197, 11.577277], [9.920093, 9.920991, 0.004553], [11.523513, 11.524411, 1.702297], [9.903329, 9.904227, 3.322481], [11.573182, 11.57408, 4.954511], [9.923352, 9.92425, 6.614953], [11.573182, 11.57408, 8.275394], [9.903329, 9.904227, 9.907424], [11.523513, 11.524411, 11.527609]]}}, {"cell": "clean Σ11(332) tilt boundary", "k_mesh": [4, 6, 1], "energy_eV": -795537.3763485311, "stress_GPa": [[-1.1712, 0.0, -0.0], [0.0, -0.2354, -0.0], [-0.0, -0.0, 0.5971]], "total_site_moment_bohr_magnetons": 0.0, "start_made_by": "relaxation in the learned potential PET-OMat", "start_angstrom": {"symbols": ["Ta", "Ta", "Ta", "Ta", "Ta", "Ta", "Ta", "Ta", "Ta", "Ta", "Ta", "Ta", "Ta", "Ta", "Ta", "Ta", "Ta", "Ta", "Ta", "Ta", "Ta", "Ta", "Ta", "Ta", "Ta", "Ta", "Ta", "Ta", "Ta", "Ta", "Ta", "Ta", "Ta", "Ta", "Ta", "Ta", "Ta", "Ta", "Ta", "Ta", "Ta", "Ta", "Ta", "Ta", "Ta", "Ta", "Ta", "Ta", "Ta", "Ta", "Ta", "Ta", "Ta", "Ta", "Ta", "Ta", "Ta", "Ta", "Ta", "Ta", "Ta", "Ta", "Ta", "Ta", "Ta", "Ta", "Ta", "Ta", "Ta", "Ta", "Ta", "Ta", "Ta", "Ta", "Ta", "Ta", "Ta", "Ta", "Ta", "Ta"], "cell": [[9.348517, -0.0, 0.0], [0.0, 5.481054, 0.0], [0.0, 0.0, 28.438871]], "positions": [[5.85317, 3.288017, 21.998238], [8.190299, 1.697845, 22.157247], [5.85317, 0.303761, 23.309575], [8.190299, 4.204985, 23.75922], [5.85317, 2.772866, 24.645534], [8.190299, 1.244891, 25.220324], [5.85317, 5.255271, 26.006333], [8.190299, 3.755041, 26.669525], [5.85317, 2.259734, 27.398179], [8.190299, 0.774273, 28.089296], [1.178911, 4.753083, 0.368578], [3.51604, 3.267622, 1.059695], [1.178911, 1.772315, 1.788349], [3.51604, 0.272085, 2.45154], [1.178911, 4.282465, 3.23755], [3.51604, 2.75449, 3.81234], [1.178911, 1.322371, 4.698653], [3.51604, 5.223596, 5.148298], [1.178911, 3.829511, 6.300626], [3.51604, 2.239339, 6.459635], [5.85317, 0.54749, 20.679071], [3.51604, 4.438372, 20.520062], [5.85317, 3.044288, 19.367734], [3.51604, 1.464458, 18.918089], [5.85317, 0.032339, 18.031776], [3.51604, 3.985418, 17.456985], [5.85317, 2.514744, 16.670976], [3.51604, 1.014514, 16.007784], [5.85317, 5.000261, 15.27913], [3.51604, 3.5148, 14.588013], [5.85317, 2.012556, 13.86986], [3.51604, 0.527095, 13.178743], [5.85317, 4.512842, 12.450089], [3.51604, 3.012612, 11.786898], [5.85317, 1.541938, 11.000888], [3.51604, 5.495017, 10.426098], [5.85317, 4.062898, 9.539785], [3.51604, 2.483068, 9.09014], [5.85317, 1.088984, 7.937812], [3.51604, 4.979866, 7.778803], [1.178911, 3.288017, 21.998238], [3.51604, 1.697845, 22.157247], [1.178911, 0.303761, 23.309575], [3.51604, 4.204985, 23.75922], [1.178911, 2.772866, 24.645534], [3.51604, 1.244891, 25.220324], [1.178911, 5.255271, 26.006333], [3.51604, 3.755041, 26.669525], [1.178911, 2.259734, 27.398179], [3.51604, 0.774273, 28.089296], [5.85317, 4.753083, 0.368578], [8.190299, 3.267622, 1.059695], [5.85317, 1.772315, 1.788349], [8.190299, 0.272085, 2.45154], [5.85317, 4.282465, 3.23755], [8.190299, 2.75449, 3.81234], [5.85317, 1.322371, 4.698653], [8.190299, 5.223596, 5.148298], [5.85317, 3.829511, 6.300626], [8.190299, 2.239339, 6.459635], [1.178911, 0.54749, 20.679071], [8.190299, 4.438372, 20.520062], [1.178911, 3.044288, 19.367734], [8.190299, 1.464458, 18.918089], [1.178911, 0.032339, 18.031776], [8.190299, 3.985418, 17.456985], [1.178911, 2.514744, 16.670976], [8.190299, 1.014514, 16.007784], [1.178911, 5.000261, 15.27913], [8.190299, 3.5148, 14.588013], [1.178911, 2.012556, 13.86986], [8.190299, 0.527095, 13.178743], [1.178911, 4.512842, 12.450089], [8.190299, 3.012612, 11.786898], [1.178911, 1.541938, 11.000888], [8.190299, 5.495017, 10.426098], [1.178911, 4.062898, 9.539785], [8.190299, 2.483068, 9.09014], [1.178911, 1.088984, 7.937812], [8.190299, 4.979866, 7.778803]]}, "relaxed_by_dft_angstrom": {"symbols": ["Ta", "Ta", "Ta", "Ta", "Ta", "Ta", "Ta", "Ta", "Ta", "Ta", "Ta", "Ta", "Ta", "Ta", "Ta", "Ta", "Ta", "Ta", "Ta", "Ta", "Ta", "Ta", "Ta", "Ta", "Ta", "Ta", "Ta", "Ta", "Ta", "Ta", "Ta", "Ta", "Ta", "Ta", "Ta", "Ta", "Ta", "Ta", "Ta", "Ta", "Ta", "Ta", "Ta", "Ta", "Ta", "Ta", "Ta", "Ta", "Ta", "Ta", "Ta", "Ta", "Ta", "Ta", "Ta", "Ta", "Ta", "Ta", "Ta", "Ta", "Ta", "Ta", "Ta", "Ta", "Ta", "Ta", "Ta", "Ta", "Ta", "Ta", "Ta", "Ta", "Ta", "Ta", "Ta", "Ta", "Ta", "Ta", "Ta", "Ta"], "cell": [[9.348517, 0.0, 0.0], [0.0, 5.481054, 0.0], [0.0, 0.0, 28.438871]], "positions": [[5.85317, 3.276907, 22.007312], [8.190299, 1.690925, 22.125969], [5.85317, 0.286751, 23.280063], [8.190299, 4.209502, 23.778379], [5.85317, 2.76092, 24.634595], [8.190299, 1.24872, 25.24678], [5.85317, 5.25203, 25.992654], [8.190299, 3.761861, 26.69059], [5.85317, 2.259478, 27.392755], [8.190299, 0.776285, 28.102519], [1.178911, 4.751072, 0.355355], [3.51604, 3.267878, 1.065118], [1.178911, 1.765496, 1.767283], [3.51604, 0.275326, 2.46522], [1.178911, 4.278636, 3.211094], [3.51604, 2.766436, 3.823278], [1.178911, 1.317854, 4.679494], [3.51604, 5.240605, 5.17781], [1.178911, 3.836431, 6.331905], [3.51604, 2.250449, 6.450561], [5.85317, 0.53638, 20.669997], [3.51604, 4.431452, 20.55134], [5.85317, 3.027278, 19.397246], [3.51604, 1.468975, 18.89893], [5.85317, 0.020393, 18.042714], [3.51604, 3.989247, 17.430529], [5.85317, 2.511503, 16.684655], [3.51604, 1.021334, 15.986719], [5.85317, 5.000005, 15.284554], [3.51604, 3.516812, 14.57479], [5.85317, 2.010545, 13.883083], [3.51604, 0.527351, 13.17332], [5.85317, 4.506023, 12.471155], [3.51604, 3.015853, 11.773218], [5.85317, 1.538109, 11.027344], [3.51604, 5.506963, 10.41516], [5.85317, 4.058381, 9.558944], [3.51604, 2.500078, 9.060628], [5.85317, 1.095904, 7.906533], [3.51604, 4.990976, 7.787877], [1.178911, 3.276907, 22.007312], [3.51604, 1.690925, 22.125969], [1.178911, 0.286751, 23.280063], [3.51604, 4.209502, 23.778379], [1.178911, 2.76092, 24.634595], [3.51604, 1.24872, 25.24678], [1.178911, 5.25203, 25.992654], [3.51604, 3.761861, 26.69059], [1.178911, 2.259478, 27.392755], [3.51604, 0.776285, 28.102519], [5.85317, 4.751072, 0.355355], [8.190299, 3.267878, 1.065118], [5.85317, 1.765496, 1.767283], [8.190299, 0.275326, 2.46522], [5.85317, 4.278636, 3.211094], [8.190299, 2.766436, 3.823278], [5.85317, 1.317854, 4.679494], [8.190299, 5.240605, 5.17781], [5.85317, 3.836431, 6.331905], [8.190299, 2.250449, 6.450561], [1.178911, 0.53638, 20.669997], [8.190299, 4.431452, 20.55134], [1.178911, 3.027278, 19.397246], [8.190299, 1.468975, 18.89893], [1.178911, 0.020393, 18.042714], [8.190299, 3.989247, 17.430529], [1.178911, 2.511503, 16.684655], [8.190299, 1.021334, 15.986719], [1.178911, 5.000005, 15.284554], [8.190299, 3.516812, 14.57479], [1.178911, 2.010545, 13.883083], [8.190299, 0.527351, 13.17332], [1.178911, 4.506023, 12.471155], [8.190299, 3.015853, 11.773218], [1.178911, 1.538109, 11.027344], [8.190299, 5.506963, 10.41516], [1.178911, 4.058381, 9.558944], [8.190299, 2.500078, 9.060628], [1.178911, 1.095904, 7.906533], [8.190299, 4.990976, 7.787877]]}}, {"cell": "Σ11(332) tilt boundary with one Hg", "site": "in place of one Ta, with the grains slid, 12 neighbours at 2.73–3.21 Å and the next at 4.41", "energy_from_the_grain_eV": -0.217, "k_mesh": [4, 6, 1], "energy_eV": -799420.6479892918, "stress_GPa": [[-1.1606, -0.0, -0.0], [-0.0, -0.1259, -0.2477], [-0.0, -0.2477, 0.3231]], "total_site_moment_bohr_magnetons": 0.0, "start_made_by": "relaxation in the learned potential PET-OMat", "start_angstrom": {"symbols": ["Ta", "Ta", "Ta", "Ta", "Ta", "Ta", "Ta", "Ta", "Ta", "Ta", "Ta", "Ta", "Ta", "Ta", "Ta", "Ta", "Ta", "Ta", "Ta", "Ta", "Ta", "Ta", "Ta", "Ta", "Ta", "Ta", "Ta", "Ta", "Ta", "Ta", "Ta", "Ta", "Ta", "Ta", "Ta", "Ta", "Ta", "Ta", "Ta", "Ta", "Ta", "Ta", "Ta", "Ta", "Ta", "Ta", "Ta", "Ta", "Ta", "Ta", "Ta", "Ta", "Ta", "Ta", "Ta", "Ta", "Ta", "Hg", "Ta", "Ta", "Ta", "Ta", "Ta", "Ta", "Ta", "Ta", "Ta", "Ta", "Ta", "Ta", "Ta", "Ta", "Ta", "Ta", "Ta", "Ta", "Ta", "Ta", "Ta", "Ta"], "cell": [[9.348517, 0.0, 0.0], [0.0, 5.481054, 0.0], [0.0, 0.0, 28.438871]], "positions": [[5.855441, 2.946708, 21.863762], [8.193998, 1.386993, 22.32537], [5.854292, -0.070667, 23.172536], [8.193998, 3.916269, 23.82814], [5.855369, 2.417974, 24.558528], [8.193998, 0.938504, 25.268588], [5.85157, 4.909942, 25.957777], [8.193998, 3.432283, 26.673], [5.846709, 1.931778, 27.37332], [8.193998, 0.439379, 28.033563], [1.174038, 4.428074, 0.368851], [3.51974, 2.919994, 1.021044], [1.171022, 1.445984, 1.817224], [3.51974, -0.080197, 2.394715], [1.187633, 3.949771, 3.289571], [3.51974, 2.426022, 3.710046], [1.199479, 1.092889, 4.953889], [3.51974, 5.010452, 5.035185], [1.188958, 3.909387, 6.66418], [3.51974, 2.363012, 6.308798], [5.856273, 0.47165, 20.535106], [3.51974, 4.363436, 20.850754], [5.856548, 3.317705, 19.255064], [3.51974, 1.748197, 19.159971], [5.856579, 0.385906, 17.928563], [3.51974, 4.291717, 17.508104], [5.855705, 2.863345, 16.605815], [3.51974, 1.330453, 16.031868], [5.854757, 5.344655, 15.246471], [3.51974, 3.841493, 14.582637], [5.856456, 2.348366, 13.873632], [3.51974, 0.864694, 13.164928], [5.852662, 4.834841, 12.47605], [3.51974, 3.362685, 11.740093], [5.848797, 1.862971, 11.072689], [3.51974, 5.860767, 10.343348], [5.869043, 4.367817, 9.617375], [3.51974, 2.87672, 8.955719], [5.870808, 1.408405, 8.111911], [3.51974, 5.344193, 7.635573], [1.184038, 2.946708, 21.863762], [3.51974, 1.388001, 22.328315], [1.185188, -0.070667, 23.172536], [3.51974, 3.917347, 23.834939], [1.184111, 2.417974, 24.558528], [3.51974, 0.940007, 25.278622], [1.187909, 4.909942, 25.957777], [3.51974, 3.434479, 26.693006], [1.192771, 1.931778, 27.37332], [3.51974, 0.434496, 28.088938], [5.865442, 4.428074, 0.368851], [8.193998, 2.900975, 1.015345], [5.868458, 1.445984, 1.817224], [8.193998, -0.112055, 2.280884], [5.851846, 3.949771, 3.289571], [8.193998, 2.319206, 3.670758], [5.84, 1.092889, 4.953889], [8.193998, 4.903014, 5.018205], [5.850522, 3.909387, 6.66418], [8.193998, 2.285589, 6.321712], [1.183207, 0.47165, 20.535106], [8.193998, 4.362597, 20.848406], [1.182931, 3.317705, 19.255064], [8.193998, 1.747502, 19.160127], [1.182901, 0.385906, 17.928563], [8.193998, 4.290747, 17.509081], [1.183774, 2.863345, 16.605815], [8.193998, 1.329984, 16.033336], [1.184723, 5.344655, 15.246471], [8.193998, 3.841474, 14.588031], [1.183024, 2.348366, 13.873632], [8.193998, 0.863813, 13.171872], [1.186817, 4.834841, 12.47605], [8.193998, 3.362584, 11.754197], [1.190682, 1.862971, 11.072689], [8.193998, 5.868385, 10.388902], [1.170437, 4.367817, 9.617375], [8.193998, 2.863434, 8.944937], [1.168671, 1.408405, 8.111911], [8.193998, 5.324684, 7.721014]]}, "relaxed_by_dft_angstrom": {"symbols": ["Ta", "Ta", "Ta", "Ta", "Ta", "Ta", "Ta", "Ta", "Ta", "Ta", "Ta", "Ta", "Ta", "Ta", "Ta", "Ta", "Ta", "Ta", "Ta", "Ta", "Ta", "Ta", "Ta", "Ta", "Ta", "Ta", "Ta", "Ta", "Ta", "Ta", "Ta", "Ta", "Ta", "Ta", "Ta", "Ta", "Ta", "Ta", "Ta", "Ta", "Ta", "Ta", "Ta", "Ta", "Ta", "Ta", "Ta", "Ta", "Ta", "Ta", "Ta", "Ta", "Ta", "Ta", "Ta", "Ta", "Ta", "Hg", "Ta", "Ta", "Ta", "Ta", "Ta", "Ta", "Ta", "Ta", "Ta", "Ta", "Ta", "Ta", "Ta", "Ta", "Ta", "Ta", "Ta", "Ta", "Ta", "Ta", "Ta", "Ta"], "cell": [[9.348517, 0.0, 0.0], [0.0, 5.481054, 0.0], [0.0, 0.0, 28.438871]], "positions": [[5.854493, 2.969497, 21.84242], [8.193998, 1.414201, 22.370775], [5.853999, -0.040433, 23.198129], [8.193998, 3.931477, 23.821937], [5.854863, 2.44505, 24.560746], [8.193998, 0.957381, 25.257891], [5.851931, 4.931082, 25.968087], [8.193998, 3.439518, 26.657449], [5.850545, 1.938535, 27.365209], [8.193998, 0.449162, 28.031777], [1.181402, 4.432217, 0.362013], [3.51974, 2.926723, 1.033693], [1.173301, 1.450693, 1.808908], [3.51974, -0.073501, 2.391594], [1.186039, 3.953935, 3.307037], [3.51974, 2.452224, 3.714713], [1.168429, 1.103293, 4.968697], [3.51974, 5.074668, 5.017191], [1.181288, 3.904087, 6.637323], [3.51974, 2.38924, 6.318983], [5.856303, 0.497403, 20.561421], [3.51974, 4.391972, 20.767041], [5.857056, 3.300911, 19.236076], [3.51974, 1.715625, 19.165557], [5.857461, 0.340029, 17.954785], [3.51974, 4.25866, 17.503144], [5.855385, 2.822328, 16.61664], [3.51974, 1.309639, 16.022482], [5.855099, 5.321573, 15.262272], [3.51974, 3.836396, 14.57436], [5.856514, 2.338888, 13.87081], [3.51974, 0.861596, 13.158187], [5.855758, 4.838861, 12.463535], [3.51974, 3.356877, 11.74666], [5.854021, 1.855529, 11.060385], [3.51974, 5.846915, 10.352409], [5.860937, 4.359023, 9.617075], [3.51974, 2.84626, 8.976839], [5.868001, 1.387276, 8.1649], [3.51974, 5.330538, 7.634798], [1.184987, 2.969497, 21.84242], [3.51974, 1.418472, 22.373237], [1.18548, -0.040433, 23.198129], [3.51974, 3.935658, 23.835198], [1.184617, 2.44505, 24.560746], [3.51974, 0.958522, 25.272225], [1.187548, 4.931082, 25.968087], [3.51974, 3.446495, 26.686069], [1.188934, 1.938535, 27.365209], [3.51974, 0.449301, 28.088676], [5.858078, 4.432217, 0.362013], [8.193998, 2.916238, 1.014597], [5.866178, 1.450693, 1.808908], [8.193998, -0.104991, 2.290447], [5.85344, 3.953935, 3.307037], [8.193998, 2.313738, 3.656469], [5.871051, 1.103293, 4.968697], [8.193998, 4.877223, 4.984901], [5.858192, 3.904087, 6.637323], [8.193998, 2.275702, 6.330363], [1.183176, 0.497403, 20.561421], [8.193998, 4.392415, 20.76447], [1.182423, 3.300911, 19.236076], [8.193998, 1.714807, 19.167448], [1.182019, 0.340029, 17.954785], [8.193998, 4.256612, 17.504892], [1.184094, 2.822328, 16.61664], [8.193998, 1.304521, 16.023277], [1.184381, 5.321573, 15.262272], [8.193998, 3.833227, 14.583767], [1.182966, 2.338888, 13.87081], [8.193998, 0.863834, 13.166907], [1.183721, 4.838861, 12.463535], [8.193998, 3.353646, 11.759985], [1.185459, 1.855529, 11.060385], [8.193998, 5.851365, 10.386203], [1.178543, 4.359023, 9.617075], [8.193998, 2.849402, 8.964269], [1.171479, 1.387276, 8.1649], [8.193998, 5.317019, 7.682886]]}}, {"cell": "Σ11(332) tilt boundary with one Hg", "site": "in place of one Ta, with the grains slid, 14 neighbours at 2.91–3.46 Å and the next at 4.16", "energy_from_the_grain_eV": 0.139, "k_mesh": [4, 6, 1], "energy_eV": -799420.2915525766, "stress_GPa": [[-1.4497, -0.0, -0.0], [-0.0, -0.276, 0.3117], [-0.0, 0.3117, 0.2763]], "total_site_moment_bohr_magnetons": 0.0, "start_made_by": "relaxation in the learned potential PET-OMat", "start_angstrom": {"symbols": ["Ta", "Ta", "Ta", "Ta", "Ta", "Ta", "Ta", "Ta", "Ta", "Ta", "Ta", "Ta", "Hg", "Ta", "Ta", "Ta", "Ta", "Ta", "Ta", "Ta", "Ta", "Ta", "Ta", "Ta", "Ta", "Ta", "Ta", "Ta", "Ta", "Ta", "Ta", "Ta", "Ta", "Ta", "Ta", "Ta", "Ta", "Ta", "Ta", "Ta", "Ta", "Ta", "Ta", "Ta", "Ta", "Ta", "Ta", "Ta", "Ta", "Ta", "Ta", "Ta", "Ta", "Ta", "Ta", "Ta", "Ta", "Ta", "Ta", "Ta", "Ta", "Ta", "Ta", "Ta", "Ta", "Ta", "Ta", "Ta", "Ta", "Ta", "Ta", "Ta", "Ta", "Ta", "Ta", "Ta", "Ta", "Ta", "Ta", "Ta"], "cell": [[9.348517, 0.0, 0.0], [0.0, 5.481054, 0.0], [0.0, 0.0, 28.438871]], "positions": [[5.856868, 2.533281, 21.752501], [8.194221, 1.036703, 22.374337], [5.856868, -0.463217, 23.101825], [8.187486, 3.554432, 23.841839], [5.856868, 2.037798, 24.526253], [8.194909, 0.572787, 25.26492], [5.856868, 4.547895, 25.922008], [8.201929, 3.061141, 26.658363], [5.856868, 1.587309, 27.411497], [8.170426, 0.045532, 27.998197], [1.182609, 4.07609, 0.384408], [3.605536, 2.542557, 0.897209], [1.182609, 1.273308, 1.902515], [3.46079, -0.491371, 2.225918], [1.182609, 3.909339, 3.783537], [3.473299, 2.220933, 3.579661], [1.182609, 1.221424, 5.237362], [3.594044, 5.169986, 4.874471], [1.182609, 4.252055, 6.805574], [3.50246, 2.718238, 6.173012], [5.856868, 0.046995, 20.37655], [3.519142, 4.003546, 20.985389], [5.856868, 3.050166, 19.081304], [3.520015, 1.491458, 19.471969], [5.856868, 0.550092, 17.755113], [3.519707, 4.456639, 17.855027], [5.856868, 3.276552, 16.438644], [3.51969, 1.69493, 16.22519], [5.856868, 5.767334, 15.119901], [3.519617, 4.189672, 14.642977], [5.856868, 2.749494, 13.790874], [3.520385, 1.222903, 13.193725], [5.856868, 5.223439, 12.437573], [3.520005, 3.731208, 11.739971], [5.856868, 2.228, 11.050752], [3.519875, 6.236225, 10.323381], [5.856868, 4.719736, 9.634746], [3.52544, 3.249722, 8.900445], [5.856868, 1.748172, 8.166143], [3.521333, 5.72873, 7.550532], [1.182609, 2.532987, 21.754691], [3.519515, 1.036703, 22.374337], [1.182609, -0.468304, 23.105181], [3.52625, 3.554432, 23.841839], [1.182609, 2.03496, 24.522246], [3.518827, 0.572787, 25.26492], [1.182609, 4.540254, 25.950333], [3.511806, 3.061141, 26.658363], [1.182609, 1.560232, 27.348137], [3.54331, 0.045532, 27.998197], [5.856868, 4.127409, 0.386964], [8.1082, 2.542557, 0.897209], [5.856868, 1.051749, 2.044087], [8.252946, -0.491371, 2.225918], [5.856868, 3.735874, 3.461394], [8.240437, 2.220933, 3.579661], [5.856868, 1.319803, 5.250647], [8.119692, 5.169986, 4.874471], [5.856868, 4.259268, 6.774591], [8.211276, 2.718238, 6.173012], [1.182609, 0.047191, 20.379587], [8.194594, 4.003546, 20.985389], [1.182609, 3.050727, 19.083143], [8.193721, 1.491458, 19.471969], [1.182609, 0.550358, 17.757972], [8.194029, 4.456639, 17.855027], [1.182609, 3.276057, 16.439946], [8.194046, 1.69493, 16.22519], [1.182609, 5.766657, 15.122453], [8.194119, 4.189672, 14.642977], [1.182609, 2.748043, 13.791821], [8.193351, 1.222903, 13.193725], [1.182609, 5.222904, 12.439583], [8.193731, 3.731208, 11.739971], [1.182609, 2.225673, 11.053375], [8.193861, 6.236225, 10.323381], [1.182609, 4.71171, 9.640386], [8.188296, 3.249722, 8.900445], [1.182609, 1.737614, 8.167875], [8.192402, 5.72873, 7.550532]]}, "relaxed_by_dft_angstrom": {"symbols": ["Ta", "Ta", "Ta", "Ta", "Ta", "Ta", "Ta", "Ta", "Ta", "Ta", "Ta", "Ta", "Hg", "Ta", "Ta", "Ta", "Ta", "Ta", "Ta", "Ta", "Ta", "Ta", "Ta", "Ta", "Ta", "Ta", "Ta", "Ta", "Ta", "Ta", "Ta", "Ta", "Ta", "Ta", "Ta", "Ta", "Ta", "Ta", "Ta", "Ta", "Ta", "Ta", "Ta", "Ta", "Ta", "Ta", "Ta", "Ta", "Ta", "Ta", "Ta", "Ta", "Ta", "Ta", "Ta", "Ta", "Ta", "Ta", "Ta", "Ta", "Ta", "Ta", "Ta", "Ta", "Ta", "Ta", "Ta", "Ta", "Ta", "Ta", "Ta", "Ta", "Ta", "Ta", "Ta", "Ta", "Ta", "Ta", "Ta", "Ta"], "cell": [[9.348517, 0.0, 0.0], [0.0, 5.481054, 0.0], [0.0, 0.0, 28.438871]], "positions": [[5.856868, 2.542595, 21.72808], [8.194518, 1.055258, 22.425262], [5.856868, -0.442669, 23.127279], [8.187081, 3.558085, 23.832273], [5.856868, 2.052465, 24.524655], [8.190191, 0.578448, 25.247221], [5.856868, 4.546581, 25.920167], [8.200552, 3.073883, 26.647102], [5.856868, 1.586152, 27.400151], [8.17088, 0.077141, 28.0197], [1.182609, 4.052891, 0.368059], [3.620183, 2.587234, 0.914596], [1.182609, 1.244926, 1.830562], [3.487012, -0.479474, 2.23919], [1.182609, 3.934776, 3.781914], [3.456779, 2.225487, 3.561096], [1.182609, 1.207689, 5.251695], [3.593884, 5.159519, 4.839053], [1.182609, 4.231326, 6.784892], [3.513142, 2.698219, 6.172052], [5.856868, 0.0471, 20.372317], [3.519504, 4.015682, 20.976656], [5.856868, 3.043423, 19.022981], [3.519977, 1.48787, 19.508885], [5.856868, 0.541089, 17.746142], [3.519607, 4.440237, 17.861072], [5.856868, 3.27083, 16.416054], [3.519718, 1.681839, 16.281023], [5.856868, 5.751602, 15.142442], [3.51857, 4.191452, 14.63927], [5.856868, 2.737455, 13.789744], [3.518543, 1.223496, 13.173852], [5.856868, 5.222203, 12.432183], [3.518361, 3.727036, 11.734455], [5.856868, 2.224251, 11.032149], [3.517341, 6.216466, 10.326501], [5.856868, 4.715931, 9.639371], [3.523218, 3.223241, 8.925915], [5.856868, 1.719522, 8.220693], [3.524811, 5.705115, 7.537127], [1.182609, 2.542169, 21.730315], [3.519218, 1.055258, 22.425262], [1.182609, -0.444276, 23.129066], [3.526654, 3.558085, 23.832273], [1.182609, 2.055582, 24.511354], [3.523544, 0.578448, 25.247221], [1.182609, 4.558363, 25.946171], [3.513184, 3.073883, 26.647102], [1.182609, 1.592858, 27.302431], [3.542855, 0.077141, 28.0197], [5.856868, 4.155697, 0.371144], [8.093552, 2.587234, 0.914596], [5.856868, 1.101977, 2.064576], [8.226724, -0.479474, 2.23919], [5.856868, 3.7551, 3.526101], [8.256957, 2.225487, 3.561096], [5.856868, 1.316483, 5.291814], [8.119851, 5.159519, 4.839053], [5.856868, 4.231967, 6.787341], [8.200593, 2.698219, 6.172052], [1.182609, 0.045048, 20.373619], [8.194231, 4.015682, 20.976656], [1.182609, 3.050516, 19.02258], [8.193759, 1.48787, 19.508885], [1.182609, 0.543196, 17.749449], [8.194129, 4.440237, 17.861072], [1.182609, 3.266059, 16.41486], [8.194017, 1.681839, 16.281023], [1.182609, 5.749895, 15.145076], [8.195165, 4.191452, 14.63927], [1.182609, 2.735926, 13.789459], [8.195192, 1.223496, 13.173852], [1.182609, 5.219411, 12.431325], [8.195374, 3.727036, 11.734455], [1.182609, 2.223774, 11.028813], [8.196394, 6.216466, 10.326501], [1.182609, 4.705734, 9.629468], [8.190518, 3.223241, 8.925915], [1.182609, 1.71029, 8.205462], [8.188924, 5.705115, 7.537127]]}}, {"cell": "clean Σ5(310) tilt boundary", "k_mesh": [3, 3, 2], "energy_eV": -1073966.1591123475, "stress_GPa": [[4.445, -0.6152, -0.0], [-0.6152, 2.4712, -0.0], [-0.0, -0.0, -0.3537]], "total_site_moment_bohr_magnetons": 0.0, "start_made_by": "relaxation in the learned potential PET-OMat", "start_angstrom": {"symbols": ["Ta", "Ta", "Ta", "Ta", "Ta", "Ta", "Ta", "Ta", "Ta", "Ta", "Ta", "Ta", "Ta", "Ta", "Ta", "Ta", "Ta", "Ta", "Ta", "Ta", "Ta", "Ta", "Ta", "Ta", "Ta", "Ta", "Ta", "Ta", "Ta", "Ta", "Ta", "Ta", "Ta", "Ta", "Ta", "Ta", "Ta", "Ta", "Ta", "Ta", "Ta", "Ta", "Ta", "Ta", "Ta", "Ta", "Ta", "Ta", "Ta", "Ta", "Ta", "Ta", "Ta", "Ta", "Ta", "Ta", "Ta", "Ta", "Ta", "Ta", "Ta", "Ta", "Ta", "Ta", "Ta", "Ta", "Ta", "Ta", "Ta", "Ta", "Ta", "Ta", "Ta", "Ta", "Ta", "Ta", "Ta", "Ta", "Ta", "Ta", "Ta", "Ta", "Ta", "Ta", "Ta", "Ta", "Ta", "Ta", "Ta", "Ta", "Ta", "Ta", "Ta", "Ta", "Ta", "Ta", "Ta", "Ta", "Ta", "Ta", "Ta", "Ta", "Ta", "Ta", "Ta", "Ta", "Ta", "Ta"], "cell": [[9.9156, 0.0, 0.0], [0.0, 10.45196, 0.0], [0.0, 0.0, 19.384134]], "positions": [[1.905677, 3.169323, 15.113275], [3.270764, 1.072866, 16.340495], [3.306898, 4.195458, 17.277204], [1.675744, 2.128927, 18.342843], [9.922451, 0.007897, 19.390489], [3.295758, 3.112848, 1.054], [1.664604, 1.046316, 2.11964], [1.700738, 4.168909, 3.056348], [3.065825, 2.072451, 4.283569], [1.079377, 0.556333, 13.975636], [4.097064, 3.685856, 12.748415], [2.480598, 1.582468, 11.811707], [2.502044, 4.741917, 10.746067], [0.833151, 2.620887, 9.698422], [2.469458, 0.499858, 8.650776], [2.490904, 3.659306, 7.585136], [0.874438, 1.555919, 6.648428], [3.892125, 4.685441, 5.421208], [3.558277, 8.395303, 15.113275], [4.923364, 6.298846, 16.340495], [4.959498, 9.421438, 17.277204], [3.328344, 7.354907, 18.342843], [1.659451, 5.233877, 19.390489], [4.948358, 8.338828, 1.054], [3.317204, 6.272296, 2.11964], [3.353338, 9.394889, 3.056348], [4.718425, 7.298431, 4.283569], [2.731977, 5.782313, 13.975636], [5.749664, 8.911836, 12.748415], [4.133198, 6.808448, 11.811707], [4.154644, 9.967897, 10.746067], [2.485751, 7.846867, 9.698422], [4.122058, 5.725838, 8.650776], [4.143504, 8.885286, 7.585136], [2.527038, 6.781899, 6.648428], [5.544725, 9.911421, 5.421208], [5.210877, 3.169323, 15.113275], [6.575964, 1.072866, 16.340495], [6.612098, 4.195458, 17.277204], [4.980944, 2.128927, 18.342843], [3.312051, 0.007897, 19.390489], [6.600958, 3.112848, 1.054], [4.969804, 1.046316, 2.11964], [5.005938, 4.168909, 3.056348], [6.371025, 2.072451, 4.283569], [4.384577, 0.556333, 13.975636], [7.402264, 3.685856, 12.748415], [5.785798, 1.582468, 11.811707], [5.807244, 4.741917, 10.746067], [4.138351, 2.620887, 9.698422], [5.774658, 0.499858, 8.650776], [5.796104, 3.659306, 7.585136], [4.179638, 1.555919, 6.648428], [7.197325, 4.685441, 5.421208], [6.863477, 8.395303, 15.113275], [8.228564, 6.298846, 16.340495], [8.264698, 9.421438, 17.277204], [6.633544, 7.354907, 18.342843], [4.964651, 5.233877, 19.390489], [8.253558, 8.338828, 1.054], [6.622404, 6.272296, 2.11964], [6.658538, 9.394889, 3.056348], [8.023625, 7.298431, 4.283569], [6.037177, 5.782313, 13.975636], [9.054864, 8.911836, 12.748415], [7.438398, 6.808448, 11.811707], [7.459844, 9.967897, 10.746067], [5.790951, 7.846867, 9.698422], [7.427258, 5.725838, 8.650776], [7.448704, 8.885286, 7.585136], [5.832238, 6.781899, 6.648428], [8.849925, 9.911421, 5.421208], [8.516077, 3.169323, 15.113275], [9.881164, 1.072866, 16.340495], [9.917298, 4.195458, 17.277204], [8.286144, 2.128927, 18.342843], [6.617251, 0.007897, 19.390489], [9.906158, 3.112848, 1.054], [8.275004, 1.046316, 2.11964], [8.311138, 4.168909, 3.056348], [9.676225, 2.072451, 4.283569], [7.689777, 0.556333, 13.975636], [0.791864, 3.685856, 12.748415], [9.090998, 1.582468, 11.811707], [9.112444, 4.741917, 10.746067], [7.443551, 2.620887, 9.698422], [9.079858, 0.499858, 8.650776], [9.101304, 3.659306, 7.585136], [7.484838, 1.555919, 6.648428], [0.586925, 4.685441, 5.421208], [0.253077, 8.395303, 15.113275], [1.618164, 6.298846, 16.340495], [1.654298, 9.421438, 17.277204], [0.023144, 7.354907, 18.342843], [8.269851, 5.233877, 19.390489], [1.643158, 8.338828, 1.054], [9.927604, 6.272296, 2.11964], [0.048138, 9.394889, 3.056348], [1.413225, 7.298431, 4.283569], [9.342377, 5.782313, 13.975636], [2.444464, 8.911836, 12.748415], [0.827998, 6.808448, 11.811707], [0.849444, 9.967897, 10.746067], [9.096151, 7.846867, 9.698422], [0.816858, 5.725838, 8.650776], [0.838304, 8.885286, 7.585136], [9.137438, 6.781899, 6.648428], [2.239525, 9.911421, 5.421208]]}, "relaxed_by_dft_angstrom": {"symbols": ["Ta", "Ta", "Ta", "Ta", "Ta", "Ta", "Ta", "Ta", "Ta", "Ta", "Ta", "Ta", "Ta", "Ta", "Ta", "Ta", "Ta", "Ta", "Ta", "Ta", "Ta", "Ta", "Ta", "Ta", "Ta", "Ta", "Ta", "Ta", "Ta", "Ta", "Ta", "Ta", "Ta", "Ta", "Ta", "Ta", "Ta", "Ta", "Ta", "Ta", "Ta", "Ta", "Ta", "Ta", "Ta", "Ta", "Ta", "Ta", "Ta", "Ta", "Ta", "Ta", "Ta", "Ta", "Ta", "Ta", "Ta", "Ta", "Ta", "Ta", "Ta", "Ta", "Ta", "Ta", "Ta", "Ta", "Ta", "Ta", "Ta", "Ta", "Ta", "Ta", "Ta", "Ta", "Ta", "Ta", "Ta", "Ta", "Ta", "Ta", "Ta", "Ta", "Ta", "Ta", "Ta", "Ta", "Ta", "Ta", "Ta", "Ta", "Ta", "Ta", "Ta", "Ta", "Ta", "Ta", "Ta", "Ta", "Ta", "Ta", "Ta", "Ta", "Ta", "Ta", "Ta", "Ta", "Ta", "Ta"], "cell": [[9.9156, 0.0, 0.0], [0.0, 10.45196, 0.0], [0.0, 0.0, 19.384134]], "positions": [[1.894236, 3.07881, 15.076923], [3.283706, 1.064273, 16.367725], [3.313852, 4.16955, 17.258926], [1.668382, 2.124021, 18.364263], [9.922451, 0.007897, 19.390489], [3.30312, 3.117753, 1.03258], [1.65765, 1.072225, 2.137918], [1.687796, 4.177501, 3.029118], [3.077266, 2.162964, 4.31992], [1.067936, 0.46582, 14.011987], [4.110006, 3.677263, 12.721185], [2.487552, 1.55656, 11.829985], [2.494682, 4.737011, 10.724647], [0.833151, 2.620887, 9.698422], [2.47682, 0.504763, 8.672196], [2.48395, 3.685215, 7.566859], [0.861496, 1.564511, 6.675658], [3.903566, 4.775954, 5.384856], [3.546836, 8.30479, 15.076923], [4.936306, 6.290253, 16.367725], [4.966452, 9.39553, 17.258926], [3.320982, 7.350001, 18.364263], [1.659451, 5.233877, 19.390489], [4.95572, 8.343733, 1.03258], [3.31025, 6.298205, 2.137918], [3.340396, 9.403481, 3.029118], [4.729866, 7.388944, 4.31992], [2.720536, 5.6918, 14.011987], [5.762606, 8.903243, 12.721185], [4.140152, 6.78254, 11.829985], [4.147282, 9.962991, 10.724647], [2.485751, 7.846867, 9.698422], [4.12942, 5.730743, 8.672196], [4.13655, 8.911195, 7.566859], [2.514096, 6.790491, 6.675658], [5.556166, 10.001934, 5.384856], [5.199436, 3.07881, 15.076923], [6.588906, 1.064273, 16.367725], [6.619052, 4.16955, 17.258926], [4.973582, 2.124021, 18.364263], [3.312051, 0.007897, 19.390489], [6.60832, 3.117753, 1.03258], [4.96285, 1.072225, 2.137918], [4.992996, 4.177501, 3.029118], [6.382466, 2.162964, 4.31992], [4.373136, 0.46582, 14.011987], [7.415206, 3.677263, 12.721185], [5.792752, 1.55656, 11.829985], [5.799882, 4.737011, 10.724647], [4.138351, 2.620887, 9.698422], [5.78202, 0.504763, 8.672196], [5.78915, 3.685215, 7.566859], [4.166696, 1.564511, 6.675658], [7.208766, 4.775954, 5.384856], [6.852036, 8.30479, 15.076923], [8.241506, 6.290253, 16.367725], [8.271652, 9.39553, 17.258926], [6.626182, 7.350001, 18.364263], [4.964651, 5.233877, 19.390489], [8.26092, 8.343733, 1.03258], [6.61545, 6.298205, 2.137918], [6.645596, 9.403481, 3.029118], [8.035066, 7.388944, 4.31992], [6.025736, 5.6918, 14.011987], [9.067806, 8.903243, 12.721185], [7.445352, 6.78254, 11.829985], [7.452482, 9.962991, 10.724647], [5.790951, 7.846867, 9.698422], [7.43462, 5.730743, 8.672196], [7.44175, 8.911195, 7.566859], [5.819296, 6.790491, 6.675658], [8.861366, 10.001934, 5.384856], [8.504636, 3.07881, 15.076923], [9.894106, 1.064273, 16.367725], [9.924252, 4.16955, 17.258926], [8.278782, 2.124021, 18.364263], [6.617251, 0.007897, 19.390489], [9.91352, 3.117753, 1.03258], [8.26805, 1.072225, 2.137918], [8.298196, 4.177501, 3.029118], [9.687666, 2.162964, 4.31992], [7.678336, 0.46582, 14.011987], [0.804806, 3.677263, 12.721185], [9.097952, 1.55656, 11.829985], [9.105082, 4.737011, 10.724647], [7.443551, 2.620887, 9.698422], [9.08722, 0.504763, 8.672196], [9.09435, 3.685215, 7.566859], [7.471896, 1.564511, 6.675658], [0.598366, 4.775954, 5.384856], [0.241636, 8.30479, 15.076923], [1.631106, 6.290253, 16.367725], [1.661252, 9.39553, 17.258926], [0.015782, 7.350001, 18.364263], [8.269851, 5.233877, 19.390489], [1.65052, 8.343733, 1.03258], [9.92065, 6.298205, 2.137918], [0.035196, 9.403481, 3.029118], [1.424666, 7.388944, 4.31992], [9.330936, 5.6918, 14.011987], [2.457406, 8.903243, 12.721185], [0.834952, 6.78254, 11.829985], [0.842082, 9.962991, 10.724647], [9.096151, 7.846867, 9.698422], [0.82422, 5.730743, 8.672196], [0.83135, 8.911195, 7.566859], [9.124496, 6.790491, 6.675658], [2.250966, 10.001934, 5.384856]]}}, {"cell": "Σ5(310) tilt boundary with one Hg", "site": "in place of one Ta, 0.1 Å from site 2, 13 neighbours at 2.76–3.68 Å and the next at 4.50", "energy_from_the_grain_eV": -0.157, "k_mesh": [3, 3, 2], "energy_eV": -1077849.3705840933, "stress_GPa": [[3.9191, -0.4009, 0.1446], [-0.4009, 2.0013, 0.0399], [0.1446, 0.0399, -0.5887]], "total_site_moment_bohr_magnetons": 0.0, "start_made_by": "relaxation in the learned potential PET-OMat", "start_angstrom": {"symbols": ["Ta", "Ta", "Ta", "Ta", "Ta", "Ta", "Ta", "Ta", "Ta", "Ta", "Ta", "Ta", "Ta", "Ta", "Ta", "Ta", "Hg", "Ta", "Ta", "Ta", "Ta", "Ta", "Ta", "Ta", "Ta", "Ta", "Ta", "Ta", "Ta", "Ta", "Ta", "Ta", "Ta", "Ta", "Ta", "Ta", "Ta", "Ta", "Ta", "Ta", "Ta", "Ta", "Ta", "Ta", "Ta", "Ta", "Ta", "Ta", "Ta", "Ta", "Ta", "Ta", "Ta", "Ta", "Ta", "Ta", "Ta", "Ta", "Ta", "Ta", "Ta", "Ta", "Ta", "Ta", "Ta", "Ta", "Ta", "Ta", "Ta", "Ta", "Ta", "Ta", "Ta", "Ta", "Ta", "Ta", "Ta", "Ta", "Ta", "Ta", "Ta", "Ta", "Ta", "Ta", "Ta", "Ta", "Ta", "Ta", "Ta", "Ta", "Ta", "Ta", "Ta", "Ta", "Ta", "Ta", "Ta", "Ta", "Ta", "Ta", "Ta", "Ta", "Ta", "Ta", "Ta", "Ta", "Ta", "Ta"], "cell": [[9.9156, 0.0, 0.0], [0.0, 10.45196, 0.0], [0.0, 0.0, 19.384134]], "positions": [[1.908362, 3.073959, 15.083796], [3.286531, 1.060733, 16.378022], [3.313931, 4.168307, 17.267813], [1.667388, 2.122411, 18.363306], [9.920449, 0.000943, 19.383689], [3.310066, 3.114735, 1.04725], [1.644532, 1.081914, 2.139842], [1.694122, 4.155014, 3.0516], [3.213948, 2.127536, 4.252717], [1.075638, 0.467545, 14.023325], [4.106525, 3.679478, 12.726953], [2.479503, 1.558564, 11.828319], [2.48609, 4.730756, 10.723623], [0.830124, 2.625833, 9.739627], [2.528319, 0.464833, 8.764666], [2.479214, 3.724463, 7.573223], [0.847568, 1.555377, 6.690348], [3.845654, 4.821124, 5.381976], [3.554371, 8.304667, 15.085241], [4.936416, 6.286733, 16.374717], [4.968874, 9.391459, 17.264042], [3.320812, 7.345511, 18.369159], [1.65874, 5.229582, 19.390549], [4.964206, 8.335769, 1.031463], [3.316543, 6.280105, 2.145258], [3.334589, 9.427124, 3.005064], [4.624872, 7.470015, 4.360596], [2.72614, 5.691028, 14.023616], [5.764331, 8.904414, 12.735156], [4.136034, 6.778224, 11.837719], [4.15558, 9.95547, 10.755507], [2.484527, 7.859693, 9.71056], [4.142619, 5.74788, 8.678547], [4.15557, 8.906955, 7.574912], [2.494753, 6.812267, 6.706774], [5.503605, 10.089937, 5.366002], [5.196436, 3.086689, 15.082405], [6.586708, 1.06377, 16.367331], [6.617624, 4.167456, 17.263984], [4.974366, 2.123081, 18.366093], [3.309843, 0.004575, 19.388319], [6.602009, 3.119356, 1.028209], [4.993361, 1.064353, 2.133397], [5.000743, 4.163472, 3.059219], [6.488886, 2.148103, 4.281261], [4.359604, 0.476597, 14.019018], [7.411987, 3.680554, 12.731022], [5.79219, 1.56124, 11.848928], [5.793633, 4.740714, 10.734435], [4.129783, 2.627856, 9.699516], [5.783855, 0.517418, 8.682934], [5.771956, 3.700863, 7.564046], [4.15373, 1.582955, 6.710772], [7.313604, 4.74398, 5.437085], [6.858093, 8.304441, 15.083849], [8.241052, 6.286061, 16.376365], [8.271357, 9.393635, 17.260043], [6.6244, 7.346367, 18.371231], [4.961595, 5.23271, 19.400413], [8.25843, 8.331147, 1.036733], [6.593583, 6.304084, 2.155711], [6.650988, 9.369314, 3.052714], [8.109453, 7.354295, 4.308532], [6.02204, 5.699855, 14.017464], [9.064979, 8.897563, 12.739555], [7.445723, 6.781763, 11.83376], [7.440095, 9.95739, 10.749563], [5.790732, 7.844252, 9.704128], [7.411012, 5.757084, 8.677801], [7.436165, 8.94248, 7.554909], [5.833664, 6.788774, 6.639022], [8.786077, 10.009232, 5.318965], [8.500425, 3.085624, 15.085124], [9.893145, 1.063278, 16.366155], [9.927941, 4.165321, 17.262293], [8.27976, 2.122425, 18.356062], [6.617176, 0.001541, 19.385917], [9.920542, 3.112667, 1.035624], [8.268365, 1.052204, 2.112566], [8.275463, 4.1935, 3.003629], [9.716329, 2.209417, 4.208341], [7.685662, 0.473198, 14.020653], [0.799939, 3.682247, 12.744686], [9.097726, 1.557013, 11.833123], [9.104254, 4.732554, 10.72887], [7.434812, 2.62625, 9.714481], [9.047792, 0.496196, 8.735524], [9.065732, 3.751201, 7.629188], [7.476033, 1.589306, 6.6895], [0.516667, 4.826556, 5.363538], [0.245037, 8.304441, 15.084812], [1.63289, 6.286584, 16.372744], [1.66174, 9.392872, 17.262598], [0.015418, 7.34615, 18.365772], [8.267634, 5.230957, 19.387316], [1.641784, 8.332384, 1.02523], [9.93145, 6.288755, 2.130367], [0.041023, 9.406767, 3.03095], [1.460099, 7.381248, 4.315025], [9.321729, 5.701111, 14.017807], [2.45214, 8.893134, 12.743823], [0.833586, 6.779467, 11.842326], [0.840622, 9.961395, 10.741106], [9.096311, 7.871682, 9.69908], [0.824051, 5.73195, 8.696847], [0.830996, 8.939943, 7.577431], [9.135992, 6.82493, 6.710639], [2.358411, 9.913005, 5.412831]]}, "relaxed_by_dft_angstrom": {"symbols": ["Ta", "Ta", "Ta", "Ta", "Ta", "Ta", "Ta", "Ta", "Ta", "Ta", "Ta", "Ta", "Ta", "Ta", "Ta", "Ta", "Hg", "Ta", "Ta", "Ta", "Ta", "Ta", "Ta", "Ta", "Ta", "Ta", "Ta", "Ta", "Ta", "Ta", "Ta", "Ta", "Ta", "Ta", "Ta", "Ta", "Ta", "Ta", "Ta", "Ta", "Ta", "Ta", "Ta", "Ta", "Ta", "Ta", "Ta", "Ta", "Ta", "Ta", "Ta", "Ta", "Ta", "Ta", "Ta", "Ta", "Ta", "Ta", "Ta", "Ta", "Ta", "Ta", "Ta", "Ta", "Ta", "Ta", "Ta", "Ta", "Ta", "Ta", "Ta", "Ta", "Ta", "Ta", "Ta", "Ta", "Ta", "Ta", "Ta", "Ta", "Ta", "Ta", "Ta", "Ta", "Ta", "Ta", "Ta", "Ta", "Ta", "Ta", "Ta", "Ta", "Ta", "Ta", "Ta", "Ta", "Ta", "Ta", "Ta", "Ta", "Ta", "Ta", "Ta", "Ta", "Ta", "Ta", "Ta", "Ta"], "cell": [[9.9156, 0.0, 0.0], [0.0, 10.45196, 0.0], [0.0, 0.0, 19.384134]], "positions": [[2.026123, 3.024819, 15.075562], [3.307193, 1.043386, 16.417303], [3.304737, 4.207793, 17.286799], [1.670027, 2.138885, 18.378625], [9.924348, 0.030668, 19.400945], [3.318173, 3.12904, 1.065073], [1.652779, 1.11758, 2.150516], [1.749626, 4.171206, 3.091038], [3.329293, 2.10204, 4.223409], [1.094325, 0.467544, 14.008313], [4.121533, 3.644849, 12.698454], [2.441778, 1.576506, 11.800292], [2.470989, 4.715777, 10.7261], [0.81956, 2.614668, 9.731825], [2.508388, 0.442202, 8.756668], [2.437142, 3.697485, 7.519191], [0.827751, 1.489983, 6.693559], [3.848645, 4.805813, 5.381628], [3.478474, 8.325047, 15.09803], [4.937895, 6.304752, 16.350401], [5.002151, 9.385855, 17.239214], [3.326663, 7.365611, 18.348081], [1.67719, 5.23725, 19.387605], [4.975307, 8.352845, 1.037261], [3.323167, 6.294241, 2.130969], [3.329947, 9.475788, 3.000756], [4.589621, 7.481007, 4.333844], [2.822014, 5.636059, 14.04317], [5.725737, 8.9135, 12.797843], [4.1417, 6.772964, 11.833137], [4.168094, 9.938503, 10.775966], [2.482078, 7.820332, 9.718682], [4.133254, 5.719484, 8.651207], [4.16077, 8.86249, 7.604871], [2.492461, 6.820081, 6.689911], [5.477415, 10.071987, 5.395273], [5.101842, 3.152741, 15.124202], [6.565408, 1.082354, 16.328287], [6.603867, 4.184539, 17.273508], [4.997304, 2.138845, 18.362134], [3.323815, 0.016469, 19.384943], [6.616184, 3.127941, 1.027313], [5.031515, 1.065166, 2.110233], [5.032411, 4.18983, 3.059664], [6.526599, 2.118896, 4.257353], [4.230514, 0.541331, 13.985828], [7.409087, 3.673284, 12.700509], [5.799157, 1.538757, 11.855643], [5.786225, 4.723183, 10.706747], [4.106277, 2.612698, 9.684386], [5.770905, 0.496952, 8.692214], [5.751604, 3.67372, 7.546613], [4.100135, 1.55349, 6.732055], [7.356684, 4.688454, 5.457443], [6.979092, 8.24935, 15.082744], [8.2707, 6.262995, 16.420717], [8.254719, 9.434825, 17.28515], [6.624615, 7.363607, 18.374793], [4.973058, 5.255038, 19.402898], [8.26391, 8.348209, 1.05273], [6.59313, 6.331558, 2.150947], [6.664794, 9.384271, 3.086029], [8.189175, 7.323964, 4.275847], [6.057585, 5.688682, 14.007721], [9.092458, 8.861699, 12.712389], [7.404649, 6.79908, 11.805965], [7.419123, 9.945435, 10.767314], [5.783389, 7.828043, 9.710752], [7.382862, 5.738169, 8.660498], [7.412368, 8.929862, 7.565022], [5.839789, 6.77797, 6.600214], [8.724304, 10.01789, 5.298986], [8.438385, 3.103882, 15.085617], [9.892386, 1.081142, 16.350447], [9.962613, 4.156044, 17.237499], [8.284519, 2.141672, 18.345847], [6.633336, 0.013585, 19.387919], [9.947302, 3.130434, 1.053212], [8.294135, 1.064243, 2.132389], [8.277859, 4.245312, 2.990715], [9.666473, 2.281223, 4.273625], [7.783014, 0.410859, 14.038943], [0.758602, 3.697124, 12.804709], [9.100178, 1.552575, 11.835298], [9.109501, 4.724546, 10.73271], [7.433721, 2.604341, 9.707563], [9.032132, 0.46026, 8.740451], [9.07375, 3.722544, 7.636085], [7.462149, 1.584625, 6.706925], [0.439305, 4.899167, 5.35463], [0.140063, 8.377757, 15.136904], [1.612874, 6.308617, 16.336568], [1.64404, 9.413353, 17.27627], [0.037536, 7.364661, 18.364107], [8.286625, 5.239169, 19.38268], [1.651595, 8.35933, 1.02252], [9.97523, 6.289642, 2.103877], [0.071734, 9.421573, 3.030329], [1.46193, 7.381985, 4.287429], [9.185601, 5.771428, 13.984161], [2.449998, 8.883769, 12.722811], [0.84847, 6.743495, 11.856084], [0.84018, 9.948193, 10.730557], [9.093948, 7.852349, 9.700092], [0.82698, 5.69976, 8.684495], [0.827946, 8.912414, 7.585402], [9.082948, 6.827067, 6.738636], [2.41632, 9.865637, 5.456869]]}}, {"cell": "Σ5(310) tilt boundary with one Hg", "site": "in place of one Ta, 0.2 Å from site 1, with like sites only 2.94 Å apart, 12 neighbours at 2.74–3.53 Å and the next at 3.83", "energy_from_the_grain_eV": -0.083, "k_mesh": [3, 3, 2], "energy_eV": -1077849.2979474002, "stress_GPa": [[3.6871, -0.37, 0.0883], [-0.37, 1.9954, 0.0093], [0.0883, 0.0093, -0.3918]], "total_site_moment_bohr_magnetons": 0.0, "start_made_by": "relaxation in the learned potential PET-OMat", "start_angstrom": {"symbols": ["Ta", "Ta", "Ta", "Ta", "Ta", "Ta", "Ta", "Ta", "Ta", "Ta", "Ta", "Ta", "Ta", "Ta", "Ta", "Ta", "Ta", "Ta", "Ta", "Ta", "Ta", "Ta", "Ta", "Ta", "Ta", "Ta", "Ta", "Ta", "Ta", "Ta", "Ta", "Ta", "Ta", "Ta", "Ta", "Ta", "Ta", "Ta", "Ta", "Ta", "Ta", "Ta", "Ta", "Ta", "Ta", "Ta", "Ta", "Ta", "Ta", "Ta", "Ta", "Ta", "Ta", "Ta", "Ta", "Ta", "Ta", "Ta", "Ta", "Ta", "Ta", "Ta", "Ta", "Ta", "Ta", "Ta", "Ta", "Ta", "Ta", "Ta", "Ta", "Ta", "Ta", "Ta", "Ta", "Ta", "Ta", "Ta", "Ta", "Ta", "Ta", "Ta", "Ta", "Ta", "Ta", "Ta", "Ta", "Ta", "Ta", "Ta", "Ta", "Ta", "Ta", "Ta", "Ta", "Ta", "Ta", "Ta", "Ta", "Hg", "Ta", "Ta", "Ta", "Ta", "Ta", "Ta", "Ta", "Ta"], "cell": [[9.9156, 0.0, 0.0], [0.0, 10.45196, 0.0], [0.0, 0.0, 19.384134]], "positions": [[2.058669, 2.939857, 15.019169], [3.297662, 1.054747, 16.411395], [3.296897, 4.193957, 17.251724], [1.648504, 2.137212, 18.372263], [9.903443, 0.020341, 19.40686], [3.289087, 3.130741, 1.039835], [1.642521, 1.08749, 2.147358], [1.677399, 4.188506, 3.030411], [3.068175, 2.181239, 4.335455], [1.125238, 0.360257, 14.0426], [4.159225, 3.633179, 12.688649], [2.498915, 1.541831, 11.849515], [2.50156, 4.717623, 10.737202], [0.848128, 2.615235, 9.731049], [2.491376, 0.507926, 8.681639], [2.500252, 3.678083, 7.571197], [0.878818, 1.560892, 6.678979], [3.922307, 4.779356, 5.396789], [3.471635, 8.297904, 15.120683], [4.936478, 6.311731, 16.393721], [4.926445, 9.417837, 17.30509], [3.278958, 7.348502, 18.368312], [1.640248, 5.239844, 19.381579], [4.935587, 8.352042, 1.048537], [3.291361, 6.310007, 2.144068], [3.324253, 9.416535, 3.026812], [4.701842, 7.41953, 4.332976], [2.910862, 5.590671, 14.044385], [5.785133, 8.881954, 12.716734], [4.15873, 6.774836, 11.790529], [4.169516, 9.967811, 10.721432], [2.518197, 7.848487, 9.674869], [4.150644, 5.719393, 8.655042], [4.159222, 8.906428, 7.556281], [2.52501, 6.784117, 6.672675], [5.562786, 10.015627, 5.392778], [5.202925, 3.118921, 15.080052], [6.572141, 1.083215, 16.388205], [6.622502, 4.203871, 17.27868], [4.968297, 2.151834, 18.393669], [3.290041, 0.020084, 19.409947], [6.597306, 3.132384, 1.045884], [4.95164, 1.086835, 2.154972], [4.981788, 4.192705, 3.032419], [6.370745, 2.187403, 4.335278], [4.374797, 0.44451, 14.036172], [7.385998, 3.644778, 12.713936], [5.817427, 1.525924, 11.828291], [5.826262, 4.730399, 10.704722], [4.15675, 2.612573, 9.694999], [5.807723, 0.506354, 8.673524], [5.813419, 3.67905, 7.565472], [4.181035, 1.567792, 6.681207], [7.249634, 4.764142, 5.403222], [6.684191, 8.404236, 15.192047], [8.191406, 6.318311, 16.381925], [8.250691, 9.406831, 17.28116], [6.598136, 7.37149, 18.395624], [4.944372, 5.247304, 19.410042], [8.244417, 8.355825, 1.049679], [6.599917, 6.314848, 2.151486], [6.636456, 9.41231, 3.041475], [8.041014, 7.395397, 4.326343], [5.956317, 5.743683, 14.006773], [9.070516, 8.893841, 12.722708], [7.413053, 6.792768, 11.753448], [7.482129, 9.951703, 10.732619], [5.804472, 7.855847, 9.66875], [7.457167, 5.727312, 8.675467], [7.462328, 8.910659, 7.560145], [5.842542, 6.782751, 6.659733], [8.889615, 9.995182, 5.399392], [8.434462, 3.070896, 15.11966], [9.877153, 1.085231, 16.346447], [9.926768, 4.166793, 17.252542], [8.274111, 2.142899, 18.367944], [6.606496, 0.030132, 19.418252], [9.903014, 3.130435, 1.033154], [8.255983, 1.08681, 2.149964], [8.291851, 4.191928, 3.027231], [9.676008, 2.181552, 4.335545], [7.678506, 0.468073, 14.034287], [0.844331, 3.67603, 12.774685], [9.142173, 1.557293, 11.874148], [9.135554, 4.714807, 10.733703], [7.476564, 2.616684, 9.719483], [9.109143, 0.506227, 8.682085], [9.118425, 3.67351, 7.576439], [7.494269, 1.562301, 6.675199], [0.616965, 4.770656, 5.400501], [0.151314, 8.378681, 15.168831], [1.624548, 6.274448, 16.322299], [1.620753, 9.403835, 17.267985], [-0.013386, 7.339943, 18.33563], [8.254616, 5.252801, 19.39178], [1.628185, 8.34675, 1.032294], [9.908032, 6.309047, 2.136052], [0.024672, 9.411884, 3.027762], [1.4126, 7.400591, 4.327965], [9.203623, 5.763103, 13.883441], [2.491779, 8.87275, 12.700734], [0.928106, 6.793026, 11.756346], [0.859084, 9.941985, 10.73836], [9.123376, 7.844268, 9.697921], [0.841885, 5.724999, 8.691718], [0.848802, 8.911059, 7.564889], [9.142429, 6.785871, 6.676863], [2.272543, 9.999031, 5.395417]]}, "relaxed_by_dft_angstrom": {"symbols": ["Ta", "Ta", "Ta", "Ta", "Ta", "Ta", "Ta", "Ta", "Ta", "Ta", "Ta", "Ta", "Ta", "Ta", "Ta", "Ta", "Ta", "Ta", "Ta", "Ta", "Ta", "Ta", "Ta", "Ta", "Ta", "Ta", "Ta", "Ta", "Ta", "Ta", "Ta", "Ta", "Ta", "Ta", "Ta", "Ta", "Ta", "Ta", "Ta", "Ta", "Ta", "Ta", "Ta", "Ta", "Ta", "Ta", "Ta", "Ta", "Ta", "Ta", "Ta", "Ta", "Ta", "Ta", "Ta", "Ta", "Ta", "Ta", "Ta", "Ta", "Ta", "Ta", "Ta", "Ta", "Ta", "Ta", "Ta", "Ta", "Ta", "Ta", "Ta", "Ta", "Ta", "Ta", "Ta", "Ta", "Ta", "Ta", "Ta", "Ta", "Ta", "Ta", "Ta", "Ta", "Ta", "Ta", "Ta", "Ta", "Ta", "Ta", "Ta", "Ta", "Ta", "Ta", "Ta", "Ta", "Ta", "Ta", "Ta", "Hg", "Ta", "Ta", "Ta", "Ta", "Ta", "Ta", "Ta", "Ta"], "cell": [[9.9156, 0.0, 0.0], [0.0, 10.45196, 0.0], [0.0, 0.0, 19.384134]], "positions": [[2.131716, 2.941147, 15.041371], [3.318116, 1.014203, 16.417141], [3.313642, 4.169315, 17.292425], [1.629719, 2.115147, 18.344943], [9.904181, 0.000579, 19.386496], [3.283244, 3.100196, 1.058785], [1.62196, 1.073426, 2.159258], [1.68407, 4.161748, 3.054141], [3.133644, 2.138548, 4.31726], [1.300728, 0.313779, 14.044939], [4.151959, 3.667544, 12.70903], [2.497575, 1.579231, 11.828589], [2.489371, 4.739254, 10.763959], [0.846099, 2.628556, 9.741831], [2.474758, 0.521793, 8.672424], [2.48338, 3.688899, 7.576231], [0.902073, 1.555553, 6.640322], [3.881162, 4.79911, 5.388279], [3.454699, 8.33381, 15.120641], [4.903424, 6.292468, 16.361589], [4.943533, 9.39375, 17.315205], [3.300166, 7.34044, 18.376688], [1.638298, 5.215959, 19.387043], [4.953098, 8.325955, 1.045089], [3.305058, 6.274294, 2.143079], [3.315242, 9.413827, 3.000994], [4.655153, 7.42683, 4.329397], [2.774417, 5.643682, 14.003831], [5.775357, 8.908424, 12.703158], [4.171829, 6.77488, 11.803192], [4.168563, 9.98841, 10.708984], [2.515971, 7.867377, 9.67708], [4.152342, 5.727225, 8.657655], [4.176308, 8.905045, 7.573495], [2.517366, 6.809572, 6.694615], [5.537924, 10.011175, 5.396412], [5.187195, 3.133555, 15.115214], [6.566198, 1.052504, 16.422159], [6.588656, 4.2102, 17.321766], [4.962473, 2.127947, 18.405114], [3.28311, 0.002477, 19.408826], [6.599436, 3.105072, 1.046095], [4.967997, 1.059905, 2.143772], [4.992439, 4.159308, 3.052751], [6.430594, 2.131821, 4.309467], [4.363268, 0.496598, 13.998855], [7.384135, 3.634392, 12.689138], [5.785138, 1.569718, 11.779894], [5.819207, 4.76297, 10.711724], [4.143493, 2.6482, 9.684057], [5.811931, 0.513943, 8.685179], [5.809247, 3.702339, 7.563727], [4.17791, 1.582056, 6.695353], [7.30457, 4.736141, 5.41481], [6.674694, 8.414538, 15.166095], [8.184296, 6.302639, 16.360255], [8.29245, 9.37357, 17.234049], [6.612643, 7.351052, 18.37767], [4.951659, 5.234722, 19.423841], [8.256462, 8.334094, 1.049678], [6.595628, 6.298128, 2.16015], [6.648376, 9.397534, 3.046763], [8.064553, 7.379186, 4.324459], [5.983262, 5.740851, 13.97934], [9.034642, 8.946753, 12.819411], [7.412722, 6.836233, 11.763903], [7.506309, 9.973179, 10.765388], [5.805389, 7.868962, 9.677079], [7.455596, 5.742104, 8.669093], [7.464308, 8.9172, 7.5707], [5.852787, 6.787235, 6.635795], [8.82551, 10.036455, 5.378444], [8.254721, 3.168461, 15.193246], [9.854509, 1.098361, 16.231782], [9.909448, 4.156793, 17.24147], [8.300855, 2.124084, 18.329803], [6.62862, 0.003915, 19.39905], [9.9105, 3.107489, 1.028908], [8.280408, 1.051339, 2.124848], [8.279937, 4.189172, 3.003554], [9.594677, 2.206336, 4.341922], [7.487532, 0.595127, 13.976208], [0.820834, 3.677132, 12.817133], [9.156811, 1.562549, 11.919509], [9.150102, 4.728461, 10.745935], [7.485202, 2.638002, 9.721831], [9.119754, 0.523201, 8.686326], [9.140072, 3.669337, 7.588786], [7.481744, 1.583247, 6.700555], [0.582398, 4.782103, 5.405225], [0.373657, 8.273824, 15.109885], [1.660924, 6.232193, 16.398197], [1.602832, 9.414284, 17.271083], [-0.010798, 7.324749, 18.343387], [8.258234, 5.237689, 19.394653], [1.62123, 8.330012, 1.035324], [9.924189, 6.284704, 2.135726], [0.038435, 9.380945, 3.048756], [1.474542, 7.35172, 4.308217], [9.174922, 5.794987, 13.853137], [2.522519, 8.848621, 12.659781], [0.87736, 6.830113, 11.760829], [0.842083, 9.968405, 10.752161], [9.109028, 7.867224, 9.710741], [0.837543, 5.740507, 8.70969], [0.83185, 8.935782, 7.563471], [9.138974, 6.798178, 6.690331], [2.358909, 9.947349, 5.418572]]}}, {"cell": "Σ5(310) tilt boundary with one Hg", "site": "in place of one Ta, 0.1 Å from site 3, 13 neighbours at 2.86–3.42 Å and the next at 3.92", "energy_from_the_grain_eV": 0.007, "k_mesh": [3, 3, 2], "energy_eV": -1077849.2063211394, "stress_GPa": [[3.9747, -0.5053, 0.2499], [-0.5053, 2.1575, -0.1378], [0.2499, -0.1378, -0.6203]], "total_site_moment_bohr_magnetons": 0.0, "start_made_by": "relaxation in the learned potential PET-OMat", "start_angstrom": {"symbols": ["Ta", "Ta", "Ta", "Ta", "Ta", "Ta", "Ta", "Ta", "Ta", "Ta", "Ta", "Ta", "Ta", "Ta", "Ta", "Ta", "Ta", "Ta", "Ta", "Ta", "Ta", "Ta", "Ta", "Ta", "Ta", "Ta", "Ta", "Ta", "Ta", "Ta", "Ta", "Ta", "Ta", "Ta", "Ta", "Ta", "Ta", "Ta", "Ta", "Ta", "Ta", "Ta", "Ta", "Ta", "Ta", "Ta", "Ta", "Ta", "Ta", "Ta", "Ta", "Ta", "Ta", "Ta", "Ta", "Ta", "Ta", "Ta", "Ta", "Ta", "Ta", "Ta", "Ta", "Ta", "Ta", "Hg", "Ta", "Ta", "Ta", "Ta", "Ta", "Ta", "Ta", "Ta", "Ta", "Ta", "Ta", "Ta", "Ta", "Ta", "Ta", "Ta", "Ta", "Ta", "Ta", "Ta", "Ta", "Ta", "Ta", "Ta", "Ta", "Ta", "Ta", "Ta", "Ta", "Ta", "Ta", "Ta", "Ta", "Ta", "Ta", "Ta", "Ta", "Ta", "Ta", "Ta", "Ta", "Ta"], "cell": [[9.9156, 0.0, 0.0], [0.0, 10.45196, 0.0], [0.0, 0.0, 19.384134]], "positions": [[1.831276, 3.121819, 15.096594], [3.263805, 1.106411, 16.360761], [3.309756, 4.181013, 17.256004], [1.651305, 2.14971, 18.359735], [9.907347, 0.031266, 19.398253], [3.288254, 3.138186, 1.033327], [1.647472, 1.094202, 2.143065], [1.68462, 4.193718, 3.028055], [3.071857, 2.173734, 4.330245], [1.106548, 0.441202, 14.032351], [4.119583, 3.686161, 12.754148], [2.514175, 1.531503, 11.852037], [2.521152, 4.727508, 10.737759], [0.870208, 2.579598, 9.696099], [2.494764, 0.489347, 8.67705], [2.502048, 3.665232, 7.562089], [0.872047, 1.555448, 6.672749], [3.951926, 4.748708, 5.401824], [3.49283, 8.354858, 15.121247], [4.895972, 6.32357, 16.374572], [4.920425, 9.437416, 17.299572], [3.302326, 7.369357, 18.381531], [1.642363, 5.255003, 19.398407], [4.94095, 8.360528, 1.045087], [3.293602, 6.321484, 2.146211], [3.331815, 9.413795, 3.032823], [4.729811, 7.396462, 4.33493], [2.674247, 5.741803, 13.995821], [5.778184, 8.887622, 12.731869], [4.179294, 6.740957, 11.846647], [4.168711, 9.931476, 10.740121], [2.506598, 7.821551, 9.713758], [4.145988, 5.713613, 8.672513], [4.143882, 8.893816, 7.564008], [2.532319, 6.763739, 6.655773], [5.571584, 10.000008, 5.3904], [5.282232, 3.026064, 15.053202], [6.589103, 1.074101, 16.413587], [6.600338, 4.215159, 17.249522], [4.952684, 2.153849, 18.378933], [3.292584, 0.0333, 19.406859], [6.59806, 3.140722, 1.033384], [4.950781, 1.093128, 2.147018], [4.983956, 4.19593, 3.020835], [6.362596, 2.18815, 4.33673], [4.42507, 0.412069, 14.052533], [7.427912, 3.67375, 12.690706], [5.796952, 1.547486, 11.843333], [5.761737, 4.651071, 10.681468], [4.139944, 2.584516, 9.70642], [5.799589, 0.475657, 8.68328], [5.813921, 3.670814, 7.581342], [4.186723, 1.556577, 6.679383], [7.215318, 4.770264, 5.380016], [6.689698, 8.391017, 15.185778], [8.224164, 6.338044, 16.349812], [8.265717, 9.418573, 17.270703], [6.605374, 7.376282, 18.370722], [4.950319, 5.251679, 19.398513], [8.247147, 8.363041, 1.039109], [6.604259, 6.318603, 2.142183], [6.637647, 9.420046, 3.029869], [8.026143, 7.409385, 4.327653], [6.118706, 5.608475, 14.135594], [9.080681, 8.946815, 12.750588], [7.519375, 6.714847, 11.783335], [7.473752, 9.958912, 10.72472], [5.77705, 7.846854, 9.660932], [7.455916, 5.713043, 8.658677], [7.457575, 8.897374, 7.567769], [5.838006, 6.777583, 6.687326], [8.872345, 10.005232, 5.385809], [8.451753, 3.116642, 15.076678], [9.876739, 1.09767, 16.357452], [9.900866, 4.204997, 17.261047], [8.273676, 2.156611, 18.37552], [6.604988, 0.034876, 19.412247], [9.902405, 3.139785, 1.033888], [8.255296, 1.096098, 2.146076], [8.291092, 4.195512, 3.024455], [9.675559, 2.186211, 4.329943], [7.630389, 0.478793, 14.026599], [0.808638, 3.65992, 12.704976], [9.109489, 1.527967, 11.835699], [9.178319, 4.660445, 10.663181], [7.45849, 2.606683, 9.695802], [9.101626, 0.478402, 8.677314], [9.110862, 3.673713, 7.572845], [7.484753, 1.553469, 6.674068], [0.613503, 4.771143, 5.389227], [0.245092, 8.296573, 15.087948], [1.629778, 6.300814, 16.385067], [1.632357, 9.431789, 17.269081], [-0.009905, 7.372631, 18.370283], [8.254842, 5.258069, 19.398811], [1.634021, 8.364109, 1.04023], [9.909347, 6.318532, 2.142105], [0.028684, 9.425155, 3.02753], [1.394158, 7.414375, 4.332961], [9.401723, 5.653511, 14.068798], [2.465732, 8.849705, 12.717317], [0.836355, 6.774988, 11.819562], [0.854244, 9.941186, 10.73839], [9.173503, 7.864841, 9.6193], [0.853164, 5.714954, 8.662937], [0.859319, 8.894921, 7.548381], [9.128195, 6.774432, 6.677593], [2.277467, 10.001383, 5.397255]]}, "relaxed_by_dft_angstrom": {"symbols": ["Ta", "Ta", "Ta", "Ta", "Ta", "Ta", "Ta", "Ta", "Ta", "Ta", "Ta", "Ta", "Ta", "Ta", "Ta", "Ta", "Ta", "Ta", "Ta", "Ta", "Ta", "Ta", "Ta", "Ta", "Ta", "Ta", "Ta", "Ta", "Ta", "Ta", "Ta", "Ta", "Ta", "Ta", "Ta", "Ta", "Ta", "Ta", "Ta", "Ta", "Ta", "Ta", "Ta", "Ta", "Ta", "Ta", "Ta", "Ta", "Ta", "Ta", "Ta", "Ta", "Ta", "Ta", "Ta", "Ta", "Ta", "Ta", "Ta", "Ta", "Ta", "Ta", "Ta", "Ta", "Ta", "Hg", "Ta", "Ta", "Ta", "Ta", "Ta", "Ta", "Ta", "Ta", "Ta", "Ta", "Ta", "Ta", "Ta", "Ta", "Ta", "Ta", "Ta", "Ta", "Ta", "Ta", "Ta", "Ta", "Ta", "Ta", "Ta", "Ta", "Ta", "Ta", "Ta", "Ta", "Ta", "Ta", "Ta", "Ta", "Ta", "Ta", "Ta", "Ta", "Ta", "Ta", "Ta", "Ta"], "cell": [[9.9156, 0.0, 0.0], [0.0, 10.45196, 0.0], [0.0, 0.0, 19.384134]], "positions": [[1.733307, 3.164473, 15.116549], [3.23119, 1.097069, 16.319781], [3.315237, 4.154057, 17.241868], [1.650459, 2.133583, 18.344941], [9.903628, 0.006987, 19.396112], [3.295504, 3.117963, 1.032176], [1.660773, 1.050002, 2.129466], [1.665791, 4.2011, 2.995338], [2.980558, 2.211411, 4.325092], [1.12598, 0.442938, 14.028841], [4.108184, 3.721359, 12.806426], [2.533402, 1.553227, 11.860975], [2.543214, 4.750095, 10.749], [0.88154, 2.595479, 9.696172], [2.50739, 0.50994, 8.672238], [2.534288, 3.660652, 7.582995], [0.854033, 1.58407, 6.695193], [3.897963, 4.772131, 5.397224], [3.427532, 8.398238, 15.177427], [4.877099, 6.292528, 16.349282], [4.889536, 9.436363, 17.328549], [3.303046, 7.352295, 18.380626], [1.639334, 5.239037, 19.401386], [4.925106, 8.334977, 1.050287], [3.314445, 6.29129, 2.138307], [3.349454, 9.38976, 3.06991], [4.81449, 7.337764, 4.294207], [2.575315, 5.824434, 13.951778], [5.808487, 8.910094, 12.718727], [4.194699, 6.768122, 11.853198], [4.175138, 9.954594, 10.733648], [2.507068, 7.847391, 9.705467], [4.151925, 5.733981, 8.685224], [4.135799, 8.925547, 7.559115], [2.533202, 6.781591, 6.684961], [5.702715, 9.93619, 5.431054], [5.372974, 2.994381, 15.055586], [6.587583, 1.02412, 16.422291], [6.595466, 4.206726, 17.265671], [4.939932, 2.135052, 18.371864], [3.286488, 0.019655, 19.412717], [6.595095, 3.116215, 1.049846], [4.927002, 1.090023, 2.169989], [4.992015, 4.166637, 3.050514], [6.447531, 2.144201, 4.321786], [4.455003, 0.41527, 14.031606], [7.439621, 3.65863, 12.685147], [5.770781, 1.585009, 11.825505], [5.762777, 4.667464, 10.695564], [4.142438, 2.60669, 9.704711], [5.787715, 0.497016, 8.670757], [5.792905, 3.683923, 7.578947], [4.215757, 1.546749, 6.626135], [7.133106, 4.810795, 5.353811], [6.625085, 8.413465, 15.204475], [8.209727, 6.331251, 16.334862], [8.266998, 9.380836, 17.259845], [6.598158, 7.353164, 18.358078], [4.948358, 5.226611, 19.39003], [8.250179, 8.340948, 1.037471], [6.615934, 6.273744, 2.127016], [6.617943, 9.423496, 2.998178], [7.940914, 7.436751, 4.325765], [6.14551, 5.602382, 14.111192], [9.065869, 8.958501, 12.785773], [7.518785, 6.727678, 11.776016], [7.491431, 9.985428, 10.739414], [5.789195, 7.862879, 9.657981], [7.461976, 5.72339, 8.63999], [7.488067, 8.884046, 7.600561], [5.831152, 6.807751, 6.699894], [8.844905, 10.012388, 5.402345], [8.428444, 3.149847, 15.095091], [9.851765, 1.084867, 16.34377], [9.870297, 4.200695, 17.287261], [8.26922, 2.131311, 18.37338], [6.59353, 0.017301, 19.411498], [9.888921, 3.113997, 1.03712], [8.273698, 1.066689, 2.137042], [8.312325, 4.169611, 3.053228], [9.760469, 2.121951, 4.289956], [7.5704, 0.521337, 13.985733], [0.825134, 3.683984, 12.678218], [9.122002, 1.541957, 11.836311], [9.178715, 4.684704, 10.647703], [7.457224, 2.632922, 9.691507], [9.107321, 0.493578, 8.697698], [9.102103, 3.704728, 7.56227], [7.483423, 1.572601, 6.708764], [0.716417, 4.719522, 5.410353], [0.32758, 8.269278, 15.087203], [1.629105, 6.26175, 16.406872], [1.619981, 9.434682, 17.295345], [-0.019387, 7.355491, 18.375578], [8.24822, 5.242176, 19.402553], [1.633466, 8.339425, 1.061959], [9.885016, 6.314521, 2.164357], [0.030348, 9.398751, 3.053584], [1.467011, 7.380695, 4.322044], [9.435128, 5.670364, 14.043676], [2.496694, 8.86049, 12.721124], [0.825939, 6.817557, 11.805385], [0.856124, 9.962015, 10.752098], [9.174735, 7.876627, 9.618653], [0.847652, 5.72689, 8.646149], [0.855448, 8.908078, 7.550969], [9.16168, 6.775637, 6.627216], [2.191584, 10.051112, 5.379104]]}}, {"cell": "clean Σ5(210) tilt boundary", "k_mesh": [3, 5, 2], "energy_eV": -835308.8032134116, "stress_GPa": [[0.7953, 0.0157, -0.1755], [0.0157, 1.0416, 0.3076], [-0.1755, 0.3076, 0.9779]], "total_site_moment_bohr_magnetons": 0.0, "start_made_by": "relaxation in the learned potential PET-OMat", "start_angstrom": {"symbols": ["Ta", "Ta", "Ta", "Ta", "Ta", "Ta", "Ta", "Ta", "Ta", "Ta", "Ta", "Ta", "Ta", "Ta", "Ta", "Ta", "Ta", "Ta", "Ta", "Ta", "Ta", "Ta", "Ta", "Ta", "Ta", "Ta", "Ta", "Ta", "Ta", "Ta", "Ta", "Ta", "Ta", "Ta", "Ta", "Ta", "Ta", "Ta", "Ta", "Ta", "Ta", "Ta", "Ta", "Ta", "Ta", "Ta", "Ta", "Ta", "Ta", "Ta", "Ta", "Ta", "Ta", "Ta", "Ta", "Ta", "Ta", "Ta", "Ta", "Ta", "Ta", "Ta", "Ta", "Ta", "Ta", "Ta", "Ta", "Ta", "Ta", "Ta", "Ta", "Ta", "Ta", "Ta", "Ta", "Ta", "Ta", "Ta", "Ta", "Ta", "Ta", "Ta", "Ta", "Ta"], "cell": [[9.9156, 0.0, 0.0], [0.0, 7.390652, -0.0], [-0.110173, -1.354953, 21.16825]], "positions": [[2.331821, 5.720113, 16.46456], [0.707757, 3.437848, 17.27122], [2.367544, 1.198331, 17.72173], [0.707716, -0.966713, 18.577754], [2.358245, 4.180233, 19.387665], [0.709623, 1.94522, 20.054784], [2.362654, -0.242961, 20.779695], [0.817582, 6.259807, 0.418793], [2.470614, 4.071626, 1.143704], [0.821991, 1.836613, 1.810823], [2.47252, 6.983559, 2.620734], [0.812692, 4.818515, 3.476759], [2.47248, 2.578999, 3.927269], [0.848415, 0.296733, 4.733928], [2.388651, 2.924441, 15.149951], [0.732901, 0.554519, 15.19056], [2.448808, 5.698879, 13.828199], [0.764346, 3.420771, 13.027837], [2.407358, 1.151519, 12.613244], [0.765947, 6.351472, 11.695096], [2.420421, 4.150055, 10.894097], [0.759815, 1.866792, 10.304392], [2.41429, -0.334626, 9.503392], [0.772878, 4.865328, 8.585244], [2.41589, 2.596075, 8.170651], [0.731429, 0.317967, 7.370289], [2.447335, 5.462327, 6.007928], [0.791585, 3.092405, 6.048538], [5.637021, 5.720113, 16.46456], [4.012957, 3.437848, 17.27122], [5.672744, 1.198331, 17.72173], [4.012916, -0.966713, 18.577754], [5.663445, 4.180233, 19.387665], [4.014823, 1.94522, 20.054784], [5.667854, -0.242961, 20.779695], [4.122782, 6.259807, 0.418793], [5.775814, 4.071626, 1.143704], [4.127191, 1.836613, 1.810823], [5.77772, 6.983559, 2.620734], [4.117892, 4.818515, 3.476759], [5.77768, 2.578999, 3.927269], [4.153615, 0.296733, 4.733928], [5.693851, 2.924441, 15.149951], [4.038101, 0.554519, 15.19056], [5.754008, 5.698879, 13.828199], [4.069546, 3.420771, 13.027837], [5.712558, 1.151519, 12.613244], [4.071147, 6.351472, 11.695096], [5.725621, 4.150055, 10.894097], [4.065015, 1.866792, 10.304392], [5.71949, -0.334626, 9.503392], [4.078078, 4.865328, 8.585244], [5.72109, 2.596075, 8.170651], [4.036629, 0.317967, 7.370289], [5.752535, 5.462327, 6.007928], [4.096785, 3.092405, 6.048538], [8.942221, 5.720113, 16.46456], [7.318157, 3.437848, 17.27122], [8.977944, 1.198331, 17.72173], [7.318116, -0.966713, 18.577754], [8.968645, 4.180233, 19.387665], [7.320023, 1.94522, 20.054784], [8.973054, -0.242961, 20.779695], [7.427982, 6.259807, 0.418793], [9.081014, 4.071626, 1.143704], [7.432391, 1.836613, 1.810823], [9.08292, 6.983559, 2.620734], [7.423092, 4.818515, 3.476759], [9.08288, 2.578999, 3.927269], [7.458815, 0.296733, 4.733928], [8.999051, 2.924441, 15.149951], [7.343301, 0.554519, 15.19056], [9.059208, 5.698879, 13.828199], [7.374746, 3.420771, 13.027837], [9.017758, 1.151519, 12.613244], [7.376347, 6.351472, 11.695096], [9.030821, 4.150055, 10.894097], [7.370215, 1.866792, 10.304392], [9.02469, -0.334626, 9.503392], [7.383278, 4.865328, 8.585244], [9.02629, 2.596075, 8.170651], [7.341829, 0.317967, 7.370289], [9.057735, 5.462327, 6.007928], [7.401985, 3.092405, 6.048538]]}, "relaxed_by_dft_angstrom": {"symbols": ["Ta", "Ta", "Ta", "Ta", "Ta", "Ta", "Ta", "Ta", "Ta", "Ta", "Ta", "Ta", "Ta", "Ta", "Ta", "Ta", "Ta", "Ta", "Ta", "Ta", "Ta", "Ta", "Ta", "Ta", "Ta", "Ta", "Ta", "Ta", "Ta", "Ta", "Ta", "Ta", "Ta", "Ta", "Ta", "Ta", "Ta", "Ta", "Ta", "Ta", "Ta", "Ta", "Ta", "Ta", "Ta", "Ta", "Ta", "Ta", "Ta", "Ta", "Ta", "Ta", "Ta", "Ta", "Ta", "Ta", "Ta", "Ta", "Ta", "Ta", "Ta", "Ta", "Ta", "Ta", "Ta", "Ta", "Ta", "Ta", "Ta", "Ta", "Ta", "Ta", "Ta", "Ta", "Ta", "Ta", "Ta", "Ta", "Ta", "Ta", "Ta", "Ta", "Ta", "Ta"], "cell": [[9.9156, 0.0, 0.0], [0.0, 7.390652, 0.0], [-0.110173, -1.354953, 21.16825]], "positions": [[2.364726, 5.75536, 16.463257], [0.719216, 3.47511, 17.212908], [2.372584, 1.212873, 17.732911], [0.716067, -0.950375, 18.573926], [2.365039, 4.183487, 19.363281], [0.711628, 1.952813, 20.061091], [2.363083, -0.239271, 20.784407], [0.817154, 6.256117, 0.414081], [2.468608, 4.064034, 1.137398], [0.815198, 1.833359, 1.835207], [2.464169, 6.967221, 2.624562], [0.807653, 4.803973, 3.465577], [2.461021, 2.541736, 3.985581], [0.815511, 0.261486, 4.735232], [2.391079, 2.833322, 15.153283], [0.73687, 0.506057, 15.173899], [2.424393, 5.732761, 13.83112], [0.758031, 3.450797, 13.090516], [2.407962, 1.176406, 12.5863], [0.762352, 6.370511, 11.702015], [2.417459, 4.134384, 10.928939], [0.762777, 1.882463, 10.269549], [2.417885, -0.353665, 9.496474], [0.772275, 4.84044, 8.612188], [2.422205, 2.56605, 8.107973], [0.755844, 0.284086, 7.367368], [2.443366, 5.51079, 6.024589], [0.789157, 3.183525, 6.045205], [5.669926, 5.75536, 16.463257], [4.024416, 3.47511, 17.212908], [5.677784, 1.212873, 17.732911], [4.021267, -0.950375, 18.573926], [5.670239, 4.183487, 19.363281], [4.016828, 1.952813, 20.061091], [5.668283, -0.239271, 20.784407], [4.122354, 6.256117, 0.414081], [5.773808, 4.064034, 1.137398], [4.120398, 1.833359, 1.835207], [5.769369, 6.967221, 2.624562], [4.112853, 4.803973, 3.465577], [5.766221, 2.541736, 3.985581], [4.120711, 0.261486, 4.735232], [5.696279, 2.833322, 15.153283], [4.04207, 0.506057, 15.173899], [5.729593, 5.732761, 13.83112], [4.063231, 3.450797, 13.090516], [5.713162, 1.176406, 12.5863], [4.067552, 6.370511, 11.702015], [5.722659, 4.134384, 10.928939], [4.067977, 1.882463, 10.269549], [5.723085, -0.353665, 9.496474], [4.077475, 4.84044, 8.612188], [5.727405, 2.56605, 8.107973], [4.061044, 0.284086, 7.367368], [5.748566, 5.51079, 6.024589], [4.094357, 3.183525, 6.045205], [8.975126, 5.75536, 16.463257], [7.329616, 3.47511, 17.212908], [8.982984, 1.212873, 17.732911], [7.326467, -0.950375, 18.573926], [8.975439, 4.183487, 19.363281], [7.322028, 1.952813, 20.061091], [8.973483, -0.239271, 20.784407], [7.427554, 6.256117, 0.414081], [9.079008, 4.064034, 1.137398], [7.425598, 1.833359, 1.835207], [9.074569, 6.967221, 2.624562], [7.418053, 4.803973, 3.465577], [9.071421, 2.541736, 3.985581], [7.425911, 0.261486, 4.735232], [9.001479, 2.833322, 15.153283], [7.34727, 0.506057, 15.173899], [9.034793, 5.732761, 13.83112], [7.368431, 3.450797, 13.090516], [9.018362, 1.176406, 12.5863], [7.372752, 6.370511, 11.702015], [9.027859, 4.134384, 10.928939], [7.373177, 1.882463, 10.269549], [9.028285, -0.353665, 9.496474], [7.382675, 4.84044, 8.612188], [9.032605, 2.56605, 8.107973], [7.366244, 0.284086, 7.367368], [9.053766, 5.51079, 6.024589], [7.399557, 3.183525, 6.045205]]}}, {"cell": "Σ5(210) tilt boundary with one Hg", "site": "in place of one Ta, 0.0 Å from site 2, 12 neighbours at 2.79–3.24 Å and the next at 4.43", "energy_from_the_grain_eV": -0.313, "k_mesh": [3, 5, 2], "energy_eV": -839192.1705986711, "stress_GPa": [[0.6869, 0.0055, -0.2138], [0.0055, 0.805, 0.2861], [-0.2138, 0.2861, 0.6903]], "total_site_moment_bohr_magnetons": 0.0, "start_made_by": "relaxation in the learned potential PET-OMat", "start_angstrom": {"symbols": ["Ta", "Ta", "Ta", "Ta", "Ta", "Ta", "Ta", "Ta", "Ta", "Ta", "Ta", "Ta", "Ta", "Ta", "Ta", "Ta", "Ta", "Ta", "Ta", "Ta", "Ta", "Ta", "Ta", "Ta", "Ta", "Ta", "Ta", "Hg", "Ta", "Ta", "Ta", "Ta", "Ta", "Ta", "Ta", "Ta", "Ta", "Ta", "Ta", "Ta", "Ta", "Ta", "Ta", "Ta", "Ta", "Ta", "Ta", "Ta", "Ta", "Ta", "Ta", "Ta", "Ta", "Ta", "Ta", "Ta", "Ta", "Ta", "Ta", "Ta", "Ta", "Ta", "Ta", "Ta", "Ta", "Ta", "Ta", "Ta", "Ta", "Ta", "Ta", "Ta", "Ta", "Ta", "Ta", "Ta", "Ta", "Ta", "Ta", "Ta", "Ta", "Ta", "Ta", "Ta"], "cell": [[9.9156, 0.0, 0.0], [0.0, 7.390652, 0.0], [-0.110173, -1.354953, 21.16825]], "positions": [[2.345149, 5.746958, 16.463256], [0.712091, 3.467771, 17.218176], [2.365941, 1.20538, 17.739298], [0.705589, -0.959535, 18.580038], [2.353032, 4.17694, 19.368667], [0.700358, 1.94816, 20.064687], [2.350522, -0.247013, 20.77883], [0.803645, 6.254275, 0.416047], [2.45157, 4.057473, 1.156063], [0.797407, 1.826163, 1.836212], [2.445502, 6.96929, 2.638011], [0.796181, 4.831051, 3.445108], [2.463243, 2.532763, 3.933403], [0.777879, 0.267833, 4.726948], [2.398643, 2.826865, 15.161199], [0.741431, 0.499014, 15.182143], [2.456761, 5.724515, 13.834109], [0.777699, 3.435288, 13.098793], [2.425297, 1.15474, 12.606169], [0.783029, 6.352651, 11.698989], [2.435144, 4.106724, 10.927136], [0.787456, 1.852256, 10.279659], [2.439601, -0.376879, 9.4734], [0.788083, 4.84875, 8.652251], [2.466057, 2.546799, 8.169062], [0.808383, 0.287752, 7.372643], [2.491172, 5.69437, 6.069739], [0.793356, 3.303961, 6.048725], [5.651938, 5.744834, 16.464314], [4.017381, 3.467424, 17.218572], [5.67176, 1.20582, 17.739312], [4.009847, -0.957145, 18.573699], [5.658752, 4.177382, 19.36795], [4.002146, 1.949066, 20.065283], [5.655172, -0.24534, 20.784717], [4.10509, 6.247696, 0.419375], [5.760347, 4.061567, 1.130429], [4.123257, 1.825719, 1.824309], [5.751985, 6.958421, 2.618264], [4.09621, 4.80088, 3.470992], [5.748761, 2.567336, 4.030837], [4.099995, 0.311539, 4.729678], [5.702695, 2.8224, 15.161008], [4.045074, 0.494818, 15.193913], [5.762974, 5.721336, 13.834627], [4.081373, 3.4391, 13.098009], [5.729462, 1.154017, 12.599084], [4.085926, 6.344054, 11.694464], [5.743738, 4.106059, 10.947655], [4.113495, 1.848288, 10.292603], [5.747562, -0.382419, 9.493251], [4.090705, 4.818561, 8.629305], [5.753766, 2.582816, 8.072601], [4.131342, 0.335625, 7.371459], [5.751031, 5.503077, 6.058233], [4.029316, 3.247735, 6.051143], [8.958004, 5.745602, 16.462953], [7.322319, 3.46717, 17.218474], [8.977824, 1.204956, 17.739087], [7.316938, -0.957354, 18.573731], [8.964182, 4.17674, 19.36856], [7.314098, 1.948965, 20.06541], [8.960289, -0.247323, 20.77868], [7.418292, 6.247549, 0.419544], [9.069361, 4.057695, 1.156574], [7.387758, 1.825454, 1.824915], [9.059239, 6.968853, 2.638612], [7.413188, 4.800029, 3.4704], [9.03465, 2.530958, 3.932823], [7.362769, 0.313869, 4.729364], [9.006367, 2.825636, 15.161202], [7.352185, 0.494021, 15.19325], [9.068945, 5.722912, 13.833979], [7.390232, 3.4385, 13.097383], [9.033395, 1.154321, 12.605595], [7.39577, 6.344066, 11.69454], [9.053226, 4.106985, 10.926624], [7.376529, 1.848883, 10.292015], [9.054672, -0.376344, 9.473556], [7.402478, 4.818708, 8.629127], [9.04045, 2.547288, 8.169258], [7.403976, 0.33463, 7.370511], [9.008247, 5.696402, 6.06741], [7.472708, 3.249072, 6.050995]]}, "relaxed_by_dft_angstrom": {"symbols": ["Ta", "Ta", "Ta", "Ta", "Ta", "Ta", "Ta", "Ta", "Ta", "Ta", "Ta", "Ta", "Ta", "Ta", "Ta", "Ta", "Ta", "Ta", "Ta", "Ta", "Ta", "Ta", "Ta", "Ta", "Ta", "Ta", "Ta", "Hg", "Ta", "Ta", "Ta", "Ta", "Ta", "Ta", "Ta", "Ta", "Ta", "Ta", "Ta", "Ta", "Ta", "Ta", "Ta", "Ta", "Ta", "Ta", "Ta", "Ta", "Ta", "Ta", "Ta", "Ta", "Ta", "Ta", "Ta", "Ta", "Ta", "Ta", "Ta", "Ta", "Ta", "Ta", "Ta", "Ta", "Ta", "Ta", "Ta", "Ta", "Ta", "Ta", "Ta", "Ta", "Ta", "Ta", "Ta", "Ta", "Ta", "Ta", "Ta", "Ta", "Ta", "Ta", "Ta", "Ta"], "cell": [[9.9156, 0.0, 0.0], [0.0, 7.390652, 0.0], [-0.110173, -1.354953, 21.16825]], "positions": [[2.366213, 5.747922, 16.469721], [0.719454, 3.470834, 17.21842], [2.371444, 1.20393, 17.73733], [0.714515, -0.962235, 18.583808], [2.361144, 4.174593, 19.369366], [0.708971, 1.95014, 20.063806], [2.360967, -0.244609, 20.778455], [0.814264, 6.264856, 0.409712], [2.462921, 4.059301, 1.151522], [0.810782, 1.823602, 1.832646], [2.467893, 6.976069, 2.623132], [0.804348, 4.823662, 3.431447], [2.486602, 2.545769, 3.913072], [0.808042, 0.248659, 4.719385], [2.391318, 2.82498, 15.163287], [0.741709, 0.493004, 15.149208], [2.423638, 5.715409, 13.839596], [0.764546, 3.43323, 13.096564], [2.420455, 1.162681, 12.598043], [0.769566, 6.370529, 11.718763], [2.423473, 4.122705, 10.933013], [0.773587, 1.86713, 10.27632], [2.433959, -0.356574, 9.505528], [0.779996, 4.855814, 8.659212], [2.460468, 2.568255, 8.190076], [0.774841, 0.270176, 7.386795], [2.468072, 5.619437, 6.044467], [0.791871, 3.187925, 6.048014], [5.668642, 5.740192, 16.477403], [4.025529, 3.465566, 17.216238], [5.677767, 1.204339, 17.735132], [4.017277, -0.958851, 18.577408], [5.668025, 4.178466, 19.362417], [4.009932, 1.952217, 20.065086], [5.665259, -0.242912, 20.787475], [4.114934, 6.2512, 0.421682], [5.769708, 4.065044, 1.132102], [4.144549, 1.821095, 1.821388], [5.765182, 6.960093, 2.621927], [4.11523, 4.7998, 3.451703], [5.760776, 2.561582, 4.037881], [4.115106, 0.31596, 4.743981], [5.70025, 2.814583, 15.162618], [4.044547, 0.495402, 15.170681], [5.733887, 5.723046, 13.847917], [4.068939, 3.439467, 13.102218], [5.72111, 1.166231, 12.590611], [4.074219, 6.355983, 11.707768], [5.731234, 4.128018, 10.950533], [4.107007, 1.865307, 10.294129], [5.733827, -0.367215, 9.508335], [4.091081, 4.827951, 8.642711], [5.738976, 2.582447, 8.07308], [4.084284, 0.33562, 7.373984], [5.749561, 5.508171, 6.035431], [4.026663, 3.241728, 6.054481], [8.969405, 5.747639, 16.469364], [7.329452, 3.46539, 17.216598], [8.983805, 1.203433, 17.736751], [7.327672, -0.959112, 18.577752], [8.975044, 4.174408, 19.369777], [7.323714, 1.951964, 20.064814], [8.970145, -0.245174, 20.777821], [7.428307, 6.250742, 0.421067], [9.077188, 4.059332, 1.152134], [7.392239, 1.820618, 1.820023], [9.063101, 6.976454, 2.623221], [7.40968, 4.799205, 3.45224], [9.036824, 2.545162, 3.910095], [7.412564, 0.31725, 4.742335], [9.007857, 2.825471, 15.162718], [7.353963, 0.495529, 15.167649], [9.043489, 5.713437, 13.839244], [7.375667, 3.438951, 13.100881], [9.022586, 1.162936, 12.596817], [7.381174, 6.356801, 11.707764], [9.038392, 4.1232, 10.933233], [7.356147, 1.865756, 10.293015], [9.032454, -0.357036, 9.505293], [7.384342, 4.828269, 8.642612], [9.015955, 2.567803, 8.187165], [7.384556, 0.334472, 7.37195], [9.031842, 5.620227, 6.047825], [7.473286, 3.242373, 6.05123]]}}, {"cell": "Σ5(210) tilt boundary with one Hg", "site": "in place of one Ta, 0.1 Å from site 3, with like sites only 2.63 Å apart, 12 neighbours at 2.71–3.26 Å and the next at 4.30", "energy_from_the_grain_eV": -0.281, "k_mesh": [3, 5, 2], "energy_eV": -839192.1356863546, "stress_GPa": [[0.6428, 0.0011, -0.2246], [0.0011, 1.1147, 0.1989], [-0.2246, 0.1989, 0.5464]], "total_site_moment_bohr_magnetons": 0.0, "start_made_by": "relaxation in the learned potential PET-OMat", "start_angstrom": {"symbols": ["Ta", "Ta", "Ta", "Ta", "Ta", "Ta", "Ta", "Ta", "Ta", "Ta", "Ta", "Ta", "Ta", "Ta", "Ta", "Ta", "Ta", "Ta", "Ta", "Ta", "Ta", "Ta", "Ta", "Ta", "Ta", "Ta", "Ta", "Ta", "Ta", "Ta", "Ta", "Ta", "Ta", "Ta", "Ta", "Ta", "Ta", "Ta", "Ta", "Ta", "Ta", "Ta", "Ta", "Ta", "Ta", "Ta", "Ta", "Ta", "Ta", "Ta", "Ta", "Ta", "Ta", "Ta", "Ta", "Ta", "Ta", "Ta", "Ta", "Ta", "Ta", "Ta", "Ta", "Ta", "Ta", "Ta", "Ta", "Ta", "Ta", "Hg", "Ta", "Ta", "Ta", "Ta", "Ta", "Ta", "Ta", "Ta", "Ta", "Ta", "Ta", "Ta", "Ta", "Ta"], "cell": [[9.9156, 0.0, 0.0], [0.0, 7.390652, 0.0], [-0.110173, -1.354953, 21.16825]], "positions": [[2.351231, 5.754489, 16.462373], [0.713081, 3.473468, 17.209532], [2.367732, 1.213175, 17.735473], [0.705511, -0.946691, 18.57152], [2.354758, 4.179727, 19.3578], [0.699664, 1.949555, 20.063598], [2.350858, -0.233122, 20.778878], [0.823717, 6.244813, 0.387281], [2.455377, 4.054964, 1.141613], [0.803732, 1.836932, 1.843541], [2.447329, 6.966846, 2.642307], [0.794734, 4.822496, 3.47455], [2.4433, 2.498009, 4.00739], [0.714397, 0.217737, 4.749596], [2.397887, 2.830269, 15.158622], [0.741921, 0.502423, 15.184257], [2.451413, 5.734222, 13.836928], [0.776372, 3.45069, 13.09871], [2.424163, 1.173285, 12.597594], [0.777132, 6.370174, 11.70796], [2.437346, 4.131355, 10.945731], [0.787371, 1.878952, 10.283195], [2.442208, -0.349712, 9.516663], [0.792272, 4.838707, 8.635545], [2.448494, 2.583147, 8.112798], [0.836715, 0.297697, 7.395584], [2.445239, 5.537651, 6.02069], [0.783988, 3.188092, 6.047482], [5.655526, 5.75415, 16.460572], [4.020458, 3.473242, 17.210374], [5.672641, 1.212487, 17.73746], [4.014345, -0.946392, 18.571535], [5.660467, 4.177711, 19.351163], [4.008194, 1.949509, 20.063378], [5.658364, -0.24414, 20.793096], [4.090102, 6.24489, 0.387009], [5.764812, 4.068132, 1.164273], [4.096627, 1.836686, 1.843073], [5.70538, 6.959101, 2.5096], [4.103221, 4.823758, 3.473912], [5.742412, 2.564717, 3.981234], [4.138788, 0.21932, 4.747568], [5.704939, 2.828287, 15.156391], [4.046943, 0.502524, 15.186504], [5.75679, 5.733063, 13.83498], [4.0813, 3.451373, 13.098763], [5.730739, 1.174061, 12.597898], [4.091473, 6.369959, 11.707503], [5.742957, 4.126742, 10.943679], [4.091138, 1.87938, 10.283275], [5.745719, -0.356377, 9.49446], [4.089349, 4.839452, 8.635579], [5.750208, 2.571262, 8.116644], [4.085407, 0.300032, 7.390894], [5.729696, 5.508556, 6.182176], [4.108369, 3.189591, 6.045635], [8.963224, 5.753916, 16.460875], [7.324446, 3.472839, 17.213815], [8.978558, 1.212592, 17.737102], [7.317621, -0.948397, 18.56691], [8.965437, 4.17785, 19.350978], [7.312004, 1.95335, 20.055107], [8.959347, -0.244409, 20.792919], [7.41567, 6.247461, 0.392361], [9.06319, 4.067898, 1.164552], [7.409318, 1.84609, 1.81402], [9.10523, 6.958544, 2.511269], [7.409429, 4.813694, 3.476056], [9.059443, 2.560443, 3.985455], [7.379655, 0.24663, 4.672018], [9.005324, 2.827996, 15.156288], [7.351991, 0.499232, 15.189744], [9.061665, 5.732386, 13.835162], [7.386448, 3.450404, 13.095245], [9.033059, 1.174159, 12.597803], [7.391867, 6.368292, 11.704454], [9.047453, 4.1265, 10.944081], [7.396908, 1.867349, 10.27377], [9.052025, -0.356172, 9.495803], [7.39887, 4.868724, 8.635709], [9.060685, 2.571401, 8.116034], [7.420283, 0.361478, 7.388221], [9.07474, 5.506776, 6.178455], [7.401175, 3.245757, 6.078371]]}, "relaxed_by_dft_angstrom": {"symbols": ["Ta", "Ta", "Ta", "Ta", "Ta", "Ta", "Ta", "Ta", "Ta", "Ta", "Ta", "Ta", "Ta", "Ta", "Ta", "Ta", "Ta", "Ta", "Ta", "Ta", "Ta", "Ta", "Ta", "Ta", "Ta", "Ta", "Ta", "Ta", "Ta", "Ta", "Ta", "Ta", "Ta", "Ta", "Ta", "Ta", "Ta", "Ta", "Ta", "Ta", "Ta", "Ta", "Ta", "Ta", "Ta", "Ta", "Ta", "Ta", "Ta", "Ta", "Ta", "Ta", "Ta", "Ta", "Ta", "Ta", "Ta", "Ta", "Ta", "Ta", "Ta", "Ta", "Ta", "Ta", "Ta", "Ta", "Ta", "Ta", "Ta", "Hg", "Ta", "Ta", "Ta", "Ta", "Ta", "Ta", "Ta", "Ta", "Ta", "Ta", "Ta", "Ta", "Ta", "Ta"], "cell": [[9.9156, 0.0, 0.0], [0.0, 7.390652, 0.0], [-0.110173, -1.354953, 21.16825]], "positions": [[2.368209, 5.740045, 16.462108], [0.721135, 3.456176, 17.217936], [2.374622, 1.195742, 17.729379], [0.717084, -0.970228, 18.576289], [2.365632, 4.157276, 19.366246], [0.71075, 1.927207, 20.062686], [2.362409, -0.253658, 20.78652], [0.839949, 6.226112, 0.394823], [2.467083, 4.032942, 1.149667], [0.816222, 1.817764, 1.847178], [2.461301, 6.95, 2.65635], [0.814329, 4.803754, 3.46789], [2.457015, 2.501663, 4.021482], [0.738399, 0.230631, 4.76493], [2.394083, 2.830027, 15.162679], [0.740582, 0.50662, 15.163008], [2.419732, 5.739435, 13.837968], [0.758696, 3.469807, 13.109341], [2.412819, 1.203128, 12.590846], [0.761472, 6.40284, 11.718788], [2.421428, 4.164874, 10.950828], [0.771904, 1.914878, 10.284022], [2.42619, -0.319663, 9.523137], [0.777612, 4.864758, 8.633623], [2.433604, 2.607543, 8.127574], [0.795334, 0.308286, 7.401197], [2.444869, 5.513563, 6.024773], [0.776761, 3.155637, 6.057597], [5.672648, 5.738631, 16.462328], [4.028467, 3.456149, 17.218201], [5.678236, 1.191265, 17.73099], [4.023264, -0.970164, 18.57603], [5.669475, 4.160913, 19.360235], [4.017974, 1.927203, 20.062509], [5.665196, -0.262489, 20.792305], [4.098128, 6.226343, 0.394365], [5.773818, 4.041492, 1.152366], [4.113975, 1.817638, 1.846643], [5.713035, 6.937093, 2.510277], [4.104138, 4.805496, 3.468371], [5.752103, 2.570352, 3.958602], [4.176641, 0.233533, 4.762533], [5.704998, 2.833803, 15.16151], [4.047651, 0.506566, 15.162095], [5.723999, 5.743358, 13.833946], [4.066606, 3.470531, 13.109403], [5.717427, 1.200199, 12.592428], [4.075006, 6.403095, 11.718623], [5.726146, 4.164969, 10.948339], [4.074817, 1.915277, 10.28477], [5.735416, -0.314343, 9.504854], [4.082469, 4.86539, 8.63364], [5.73164, 2.617333, 8.142888], [4.068883, 0.308633, 7.397482], [5.7343, 5.479331, 6.142531], [4.115736, 3.155346, 6.054396], [8.978164, 5.738813, 16.462921], [7.332608, 3.455182, 17.226493], [8.9862, 1.191344, 17.731164], [7.327583, -0.970426, 18.575817], [8.977924, 4.16121, 19.359872], [7.322151, 1.939556, 20.049157], [8.976007, -0.262463, 20.792296], [7.42696, 6.231265, 0.392323], [9.077375, 4.040328, 1.152141], [7.423819, 1.816504, 1.80168], [9.128308, 6.935965, 2.51035], [7.418479, 4.795495, 3.464455], [9.078364, 2.567899, 3.96318], [7.416924, 0.255477, 4.642064], [8.998348, 2.833388, 15.161486], [7.352075, 0.500117, 15.151886], [9.031599, 5.742776, 13.834796], [7.370861, 3.469862, 13.103225], [9.024728, 1.200037, 12.592145], [7.376456, 6.405895, 11.712917], [9.033011, 4.164794, 10.9482], [7.382135, 1.907792, 10.277663], [9.030594, -0.31391, 9.503538], [7.388283, 4.906253, 8.627716], [9.047975, 2.615421, 8.141276], [7.382208, 0.379408, 7.353954], [9.068208, 5.477741, 6.138516], [7.400606, 3.187384, 6.075658]]}}, {"cell": "Σ5(210) tilt boundary with one Hg", "site": "in place of one Ta, 0.1 Å from site 3, with like sites only 2.63 Å apart, 12 neighbours at 2.71–3.24 Å and the next at 4.30", "energy_from_the_grain_eV": -0.243, "k_mesh": [3, 5, 2], "energy_eV": -839192.0977418032, "stress_GPa": [[0.6632, -0.0037, -0.2157], [-0.0037, 1.11, 0.4256], [-0.2157, 0.4256, 0.5261]], "total_site_moment_bohr_magnetons": 0.0, "start_made_by": "relaxation in the learned potential PET-OMat", "start_angstrom": {"symbols": ["Ta", "Ta", "Ta", "Ta", "Ta", "Ta", "Ta", "Ta", "Ta", "Ta", "Ta", "Ta", "Ta", "Ta", "Ta", "Ta", "Ta", "Ta", "Ta", "Ta", "Ta", "Ta", "Ta", "Ta", "Ta", "Hg", "Ta", "Ta", "Ta", "Ta", "Ta", "Ta", "Ta", "Ta", "Ta", "Ta", "Ta", "Ta", "Ta", "Ta", "Ta", "Ta", "Ta", "Ta", "Ta", "Ta", "Ta", "Ta", "Ta", "Ta", "Ta", "Ta", "Ta", "Ta", "Ta", "Ta", "Ta", "Ta", "Ta", "Ta", "Ta", "Ta", "Ta", "Ta", "Ta", "Ta", "Ta", "Ta", "Ta", "Ta", "Ta", "Ta", "Ta", "Ta", "Ta", "Ta", "Ta", "Ta", "Ta", "Ta", "Ta", "Ta", "Ta", "Ta"], "cell": [[9.9156, 0.0, 0.0], [0.0, 7.390652, 0.0], [-0.110173, -1.354953, 21.16825]], "positions": [[2.35173, 5.745973, 16.476721], [0.711945, 3.467352, 17.216728], [2.367119, 1.206998, 17.736795], [0.706741, -0.953235, 18.579513], [2.353944, 4.179933, 19.367353], [0.700383, 1.952333, 20.065167], [2.349471, -0.235926, 20.783751], [0.803675, 6.258514, 0.41436], [2.453245, 4.067726, 1.137424], [0.797459, 1.830395, 1.840764], [2.446807, 6.979654, 2.621395], [0.795873, 4.84654, 3.469202], [2.444235, 2.550939, 3.984814], [0.776096, 0.339032, 4.719277], [2.398402, 2.817813, 15.162747], [0.744138, 0.492831, 15.169869], [2.448802, 5.709829, 13.859904], [0.775837, 3.436837, 13.103647], [2.426542, 1.167002, 12.585417], [0.782609, 6.367691, 11.737257], [2.43624, 4.140614, 10.921828], [0.787643, 1.894809, 10.30683], [2.485795, -0.366478, 9.602805], [0.789688, 4.842497, 8.622936], [2.452462, 2.588079, 8.11926], [0.812343, 0.272843, 7.429219], [2.468667, 5.514479, 5.950398], [0.790987, 3.2546, 6.019683], [5.657323, 5.746368, 16.474307], [4.018035, 3.468513, 17.218888], [5.672303, 1.20548, 17.735145], [4.012277, -0.954181, 18.579833], [5.659142, 4.18084, 19.368196], [4.005865, 1.952444, 20.063337], [5.655528, -0.237519, 20.784146], [4.104888, 6.260177, 0.414519], [5.760584, 4.070562, 1.135422], [4.104543, 1.841927, 1.833018], [5.751853, 6.979425, 2.609292], [4.105354, 4.8139, 3.461486], [5.747363, 2.564106, 3.992508], [4.097544, 0.279182, 4.715137], [5.700884, 2.820394, 15.162997], [4.050652, 0.490657, 15.158], [5.757337, 5.712807, 13.848473], [4.079182, 3.436992, 13.098351], [5.731357, 1.181544, 12.593179], [4.099881, 6.369172, 11.748181], [5.743457, 4.1342, 10.943128], [4.096261, 1.8891, 10.269696], [5.747827, -0.352023, 9.498872], [4.093902, 4.858127, 8.622741], [5.752802, 2.530662, 8.097777], [4.070822, 0.245303, 7.363992], [5.749576, 5.527614, 6.050044], [4.08201, 3.190712, 6.057807], [8.960764, 5.746283, 16.477592], [7.32194, 3.467803, 17.218955], [8.97775, 1.206664, 17.736629], [7.316564, -0.954627, 18.580511], [8.96428, 4.179766, 19.36764], [7.310695, 1.952377, 20.063803], [8.961646, -0.236227, 20.78402], [7.418851, 6.259909, 0.414504], [9.067373, 4.067771, 1.138316], [7.406087, 1.841307, 1.833514], [9.058537, 6.980247, 2.623331], [7.403508, 4.813718, 3.462168], [9.05075, 2.548598, 3.985143], [7.359389, 0.276079, 4.712811], [9.003746, 2.817469, 15.162618], [7.354627, 0.491315, 15.154892], [9.068036, 5.709369, 13.86029], [7.387834, 3.436795, 13.098381], [9.035017, 1.167084, 12.584999], [7.38286, 6.369444, 11.747368], [9.050902, 4.14046, 10.921572], [7.394998, 1.889202, 10.268955], [9.009655, -0.366751, 9.600787], [7.399708, 4.857841, 8.622483], [9.054483, 2.586741, 8.12056], [7.463074, 0.245796, 7.362921], [9.032896, 5.512647, 5.951502], [7.416013, 3.18996, 6.05861]]}, "relaxed_by_dft_angstrom": {"symbols": ["Ta", "Ta", "Ta", "Ta", "Ta", "Ta", "Ta", "Ta", "Ta", "Ta", "Ta", "Ta", "Ta", "Ta", "Ta", "Ta", "Ta", "Ta", "Ta", "Ta", "Ta", "Ta", "Ta", "Ta", "Ta", "Hg", "Ta", "Ta", "Ta", "Ta", "Ta", "Ta", "Ta", "Ta", "Ta", "Ta", "Ta", "Ta", "Ta", "Ta", "Ta", "Ta", "Ta", "Ta", "Ta", "Ta", "Ta", "Ta", "Ta", "Ta", "Ta", "Ta", "Ta", "Ta", "Ta", "Ta", "Ta", "Ta", "Ta", "Ta", "Ta", "Ta", "Ta", "Ta", "Ta", "Ta", "Ta", "Ta", "Ta", "Ta", "Ta", "Ta", "Ta", "Ta", "Ta", "Ta", "Ta", "Ta", "Ta", "Ta", "Ta", "Ta", "Ta", "Ta"], "cell": [[9.9156, 0.0, 0.0], [0.0, 7.390652, 0.0], [-0.110173, -1.354953, 21.16825]], "positions": [[2.367342, 5.780443, 16.496191], [0.724212, 3.499307, 17.198711], [2.376128, 1.239229, 17.735991], [0.71866, -0.924257, 18.589108], [2.366254, 4.20681, 19.363283], [0.713054, 1.986747, 20.059473], [2.362813, -0.202304, 20.785488], [0.817835, 6.299735, 0.417307], [2.469383, 4.108767, 1.136769], [0.813944, 1.869991, 1.828357], [2.459473, 7.02182, 2.629495], [0.806594, 4.880906, 3.467427], [2.465246, 2.602701, 3.953939], [0.814863, 0.362098, 4.771873], [2.404539, 2.801751, 15.158731], [0.741169, 0.483559, 15.154662], [2.428265, 5.657755, 13.876497], [0.758758, 3.39119, 13.111502], [2.413247, 1.119848, 12.572443], [0.763882, 6.315302, 11.746537], [2.413703, 4.089361, 10.938082], [0.768444, 1.8371, 10.303188], [2.480847, -0.409327, 9.619938], [0.773398, 4.815729, 8.626585], [2.443494, 2.590921, 8.138778], [0.773648, 0.269935, 7.480346], [2.455944, 5.472512, 5.953949], [0.792072, 3.159523, 6.023836], [5.676221, 5.790477, 16.48793], [4.029367, 3.504978, 17.208061], [5.681052, 1.239195, 17.731722], [4.026291, -0.923521, 18.589896], [5.672938, 4.208789, 19.362526], [4.018419, 1.987293, 20.057866], [5.669495, -0.197594, 20.78696], [4.116699, 6.298524, 0.412457], [5.774554, 4.108276, 1.136325], [4.120384, 1.873342, 1.82481], [5.76805, 7.010673, 2.613216], [4.111054, 4.8447, 3.46561], [5.76272, 2.594092, 3.969389], [4.128942, 0.298693, 4.72279], [5.698154, 2.826957, 15.15327], [4.049569, 0.487977, 15.141939], [5.724005, 5.667079, 13.857141], [4.064168, 3.380362, 13.085353], [5.71823, 1.133508, 12.580421], [4.08391, 6.319467, 11.745233], [5.725712, 4.090534, 10.930726], [4.075142, 1.847651, 10.262089], [5.728862, -0.394303, 9.476926], [4.086303, 4.823565, 8.632693], [5.734265, 2.511135, 8.07851], [4.001759, 0.241463, 7.355114], [5.748646, 5.514017, 6.078202], [4.08074, 3.151891, 6.043228], [8.986524, 5.781054, 16.495816], [7.333568, 3.505324, 17.206501], [8.985421, 1.23956, 17.735708], [7.326529, -0.923385, 18.589434], [8.978825, 4.206856, 19.362586], [7.323906, 1.987075, 20.057328], [8.975562, -0.202206, 20.785217], [7.43545, 6.298277, 0.411965], [9.078264, 4.10849, 1.136639], [7.424853, 1.872833, 1.825232], [9.080676, 7.022446, 2.630645], [7.419641, 4.844162, 3.465271], [9.062676, 2.599838, 3.954982], [7.400635, 0.296714, 4.716864], [8.995986, 2.801592, 15.158747], [7.348738, 0.488673, 15.14267], [9.021357, 5.659878, 13.875756], [7.369601, 3.381501, 13.086073], [9.020522, 1.120154, 12.573504], [7.360331, 6.319533, 11.744522], [9.035394, 4.088647, 10.938361], [7.377855, 1.847606, 10.261936], [8.974191, -0.409988, 9.617479], [7.38089, 4.821681, 8.632585], [9.024933, 2.585016, 8.13476], [7.454424, 0.239798, 7.351197], [9.045487, 5.472347, 5.957208], [7.414309, 3.153354, 6.040534]]}}], "run_times": ["r²SCAN equation of state in the DFT code (1 atoms): 13 s on 16 vCPUs (Intel Xeon).", "vibrations with the learned potential PET-OMat (128 atoms): 99 s on 16 vCPUs (AMD EPYC).", "search for sites, and vibrations, with the learned potential PET-OMat, 4 runs (80 to 128 atoms): 121 to 224 s each on 16 vCPUs (AMD EPYC).", "r²SCAN relaxation, 13 runs (80 to 128 atoms): 41 to 1,762 s each on 16 vCPUs (AMD EPYC, Intel Xeon).", "search for the boundary's structure with the learned potential PET-OMat, 3 runs (80 to 108 atoms): 35 to 61 s each on 16 vCPUs (AMD EPYC)."]}